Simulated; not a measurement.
{"series": "Quadrupole couplings: added H atoms in amorphous InGaZnO₄ of low density (5.53 g/cm³)", "what_changes": "the site", "about": "These values are gathered from the members' own records, and the series may have further members that aren't given here. A pair of members is compared in the methods that have both. The methods disagree on it if two put it in opposite orders, each by more than any stated margin, and it's otherwise too close to tell if one is within that margin. Signs are counted likewise. A percentage is null where the mean size is within the margin. Agreement between methods doesn't show that they're right.", "quantities": [{"quantity": "the size of ²H's C_Q at a hydroxyl's H at charge +1, in MHz", "methods_and_checks": ["Plane-wave PAW DFT in VASP 6.6.1, with the potentials In_d, Ga_d_GW, Zn, O and H, at 450 eV, in a periodic amorphous cell of about 72 metal atoms, made self-consistent at the one k-point (¼, ¼, ¼). Each run begins with a rough one in PBEsol, which in a charged cell gives a BRMIX warning, as it starts from neutral atoms. Every run is a single point at a structure that r²SCAN relaxed in our DFT code, in a cell that a learned potential had quenched. A defect's structure is a minimum from a search about one site. It needn't be the lowest there, nor its charge the stable one. The cell has one defect for about 100 O, and a uniform background cancels any charge. Its O are matched to the perfect film's by the least movement, which also names any vacant site, and a distance from the defect is from the nearest of that site and its H. r²SCAN and LAK are meta-GGAs, and HSE06 is a screened hybrid. A quadrupole coupling, as NMR sees it, is C_Q = eQV_zz/h, where V_zz is the largest principal value in size of the electric field gradient at the nucleus, with the atoms at rest and no spin. η is that tensor's asymmetry, from 0 to 1, and near 1 the sign of C_Q means little. Q is 2.85783 for ²H, −25.58 for ¹⁷O, 772 for ¹¹⁵In, 107 for ⁷¹Ga and 122 for ⁶⁷Zn, in mb (Pyykkö, Mol. Phys. 116, 1328, 2018), the last good to 8%. The cores are frozen, so their polarisation is left out. The atoms described are any H, any hydroxyl's O, the nearest metal to any H on metal and, where electrons are trapped, the nearby metal or pair of metals whose spheres gain most s electrons in r²SCAN. Beside an H, those must also match the metals that hold the electrons in our DFT code. If that leaves no O or no metal, the most changed one is added, which is that within 4 Å whose 1s level the defect moves most, up or down. In, Ga and Zn count as bonded to O within 2.65, 2.35 and 2.5 Å, and to H within 2.45, 2.2 and 2.25, and H to O within 1.3. Against PySCF's r²SCAN with all electrons in 11 small molecules, the gradients at In, Ga and Zn were on average 10 to 12% too small with the usual potentials, and 2 to 4% with semicore ones, which free the next s and p shells. With either they were about 4% too small at O, and 3% too large at H. In four cells of amorphous InGaZnO₄, semicore potentials raised In's by 10%, Ga's by 9% and Zn's by 4%. No value here is corrected for that. In five defects' cells with the usual potentials, a cutoff of 600 eV or four k-points moved an element's in r²SCAN by under 1% on average. No larger cell was tried, and no second code has repeated a film. Against seven measured couplings of Zn, Ga and O in crystalline oxides and hydroxides, r²SCAN's median miss was 20%, which misses our bar of 15%, LAK's 20% and HSE06's 18%. r²SCAN's were 20 to 26% too small at three Ga, 43% at the one Zn, and up to 17% too large at three O. With semicore potentials, which we tried afterwards, its median miss was 18%. We found none at In or H, or in a film."], "members": [{"r²SCAN": 0.273, "LAK": 0.273, "HSE06": 0.275}, {"r²SCAN": 0.247, "LAK": 0.246, "HSE06": 0.248}, {"note": "Its form leaves a lasting rearrangement of the film.", "r²SCAN": 0.308, "LAK": 0.309, "HSE06": 0.31}, {"r²SCAN": 0.307, "LAK": 0.308, "HSE06": 0.309}, {"HSE06": 0.3}, {"r²SCAN": 0.227, "LAK": 0.226, "HSE06": 0.228}, {"r²SCAN": 0.212, "LAK": 0.21, "HSE06": 0.212}, {"note": "Its form leaves a lasting rearrangement of the film.", "HSE06": 0.299}, {"note": "Its form leaves a lasting rearrangement of the film.", "r²SCAN": 0.23, "LAK": 0.228, "HSE06": 0.231}, {"note": "Its form leaves a lasting rearrangement of the film.", "r²SCAN": 0.126, "LAK": 0.121, "HSE06": 0.125}, {"note": "Its form leaves a lasting rearrangement of the film.", "r²SCAN": 0.214, "LAK": 0.213, "HSE06": 0.215}, {"note": "Its form leaves a lasting rearrangement of the film. Its form relaxes to another structure in HSE06.", "r²SCAN": 0.215, "LAK": 0.214, "HSE06": 0.216}, {"note": "Its form lies over another that a wider search found at its site.", "r²SCAN": 0.199, "LAK": 0.198, "HSE06": 0.199}, {"r²SCAN": 0.295, "LAK": 0.295, "HSE06": 0.296}, {"r²SCAN": 0.199, "LAK": 0.196, "HSE06": 0.2}, {"r²SCAN": 0.268, "HSE06": 0.269}, {"note": "Its form lies over another that a wider search found at its site.", "r²SCAN": 0.253, "LAK": 0.252, "HSE06": 0.255}, {"r²SCAN": 0.213, "LAK": 0.211, "HSE06": 0.213}, {"note": "Its form leaves a lasting rearrangement of the film.", "LAK": 0.299, "HSE06": 0.3}, {"note": "Its form lies over another that a wider search found at its site.", "r²SCAN": 0.303, "LAK": 0.304, "HSE06": 0.305}, {"r²SCAN": 0.275, "LAK": 0.275, "HSE06": 0.277}, {"r²SCAN": 0.309, "LAK": 0.309, "HSE06": 0.31}, {"note": "Its form leaves a lasting rearrangement of the film. Its form lies over another that a wider search found at its site.", "r²SCAN": 0.224, "LAK": 0.223, "HSE06": 0.224}, {"note": "Its form leaves a lasting rearrangement of the film.", "r²SCAN": 0.303, "LAK": 0.304, "HSE06": 0.304}, {"note": "Its form leaves a lasting rearrangement of the film.", "r²SCAN": 0.296, "HSE06": 0.299}, {"r²SCAN": 0.152, "LAK": 0.148, "HSE06": 0.152}, {"r²SCAN": 0.215, "LAK": 0.214, "HSE06": 0.215}, {"r²SCAN": 0.272, "LAK": 0.271, "HSE06": 0.274}, {"r²SCAN": 0.252, "LAK": 0.252, "HSE06": 0.253}, {"r²SCAN": 0.281, "LAK": 0.281, "HSE06": 0.282}, {"note": "Its form leaves a lasting rearrangement of the film.", "r²SCAN": 0.257, "LAK": 0.256, "HSE06": 0.259}, {"r²SCAN": 0.303, "LAK": 0.303, "HSE06": 0.304}, {"note": "Its form lies over another that a wider search found at its site.", "r²SCAN": 0.252, "LAK": 0.251, "HSE06": 0.252}, {"r²SCAN": 0.189, "LAK": 0.186, "HSE06": 0.189}, {"r²SCAN": 0.234, "LAK": 0.234, "HSE06": 0.235}]}, {"quantity": "the size of ²H's C_Q at an H on metal at charge −1, in MHz", "methods_and_checks": ["Plane-wave PAW DFT in VASP 6.6.1, with the potentials In_d, Ga_d_GW, Zn, O and H, at 450 eV, in a periodic amorphous cell of about 72 metal atoms, made self-consistent at the one k-point (¼, ¼, ¼). Each run begins with a rough one in PBEsol, which in a charged cell gives a BRMIX warning, as it starts from neutral atoms. Every run is a single point at a structure that r²SCAN relaxed in our DFT code, in a cell that a learned potential had quenched. A defect's structure is a minimum from a search about one site. It needn't be the lowest there, nor its charge the stable one. The cell has one defect for about 100 O, and a uniform background cancels any charge. Its O are matched to the perfect film's by the least movement, which also names any vacant site, and a distance from the defect is from the nearest of that site and its H. r²SCAN and LAK are meta-GGAs, and HSE06 is a screened hybrid. A quadrupole coupling, as NMR sees it, is C_Q = eQV_zz/h, where V_zz is the largest principal value in size of the electric field gradient at the nucleus, with the atoms at rest and no spin. η is that tensor's asymmetry, from 0 to 1, and near 1 the sign of C_Q means little. Q is 2.85783 for ²H, −25.58 for ¹⁷O, 772 for ¹¹⁵In, 107 for ⁷¹Ga and 122 for ⁶⁷Zn, in mb (Pyykkö, Mol. Phys. 116, 1328, 2018), the last good to 8%. The cores are frozen, so their polarisation is left out. The atoms described are any H, any hydroxyl's O, the nearest metal to any H on metal and, where electrons are trapped, the nearby metal or pair of metals whose spheres gain most s electrons in r²SCAN. Beside an H, those must also match the metals that hold the electrons in our DFT code. If that leaves no O or no metal, the most changed one is added, which is that within 4 Å whose 1s level the defect moves most, up or down. In, Ga and Zn count as bonded to O within 2.65, 2.35 and 2.5 Å, and to H within 2.45, 2.2 and 2.25, and H to O within 1.3. Against PySCF's r²SCAN with all electrons in 11 small molecules, the gradients at In, Ga and Zn were on average 10 to 12% too small with the usual potentials, and 2 to 4% with semicore ones, which free the next s and p shells. With either they were about 4% too small at O, and 3% too large at H. In four cells of amorphous InGaZnO₄, semicore potentials raised In's by 10%, Ga's by 9% and Zn's by 4%. No value here is corrected for that. In five defects' cells with the usual potentials, a cutoff of 600 eV or four k-points moved an element's in r²SCAN by under 1% on average. No larger cell was tried, and no second code has repeated a film. Against seven measured couplings of Zn, Ga and O in crystalline oxides and hydroxides, r²SCAN's median miss was 20%, which misses our bar of 15%, LAK's 20% and HSE06's 18%. r²SCAN's were 20 to 26% too small at three Ga, 43% at the one Zn, and up to 17% too large at three O. With semicore potentials, which we tried afterwards, its median miss was 18%. We found none at In or H, or in a film."], "members": [{"note": "Its form is of a sort that usually isn't the lowest at this charge.", "r²SCAN": 0.033, "LAK": 0.034, "HSE06": 0.033}, {"note": "Its form leaves a lasting rearrangement of the film. Its form is of a sort that usually isn't the lowest at this charge.", "r²SCAN": 0.068, "LAK": 0.071, "HSE06": 0.071}, {"note": "Its form leaves a lasting rearrangement of the film. Its form is of a sort that usually isn't the lowest at this charge.", "r²SCAN": 0.056, "LAK": 0.059, "HSE06": 0.056}, {"note": "Its form is of a sort that usually isn't the lowest at this charge.", "r²SCAN": 0.06, "LAK": 0.062, "HSE06": 0.063}, {"note": "Its form is of a sort that usually isn't the lowest at this charge.", "r²SCAN": 0.055, "LAK": 0.057, "HSE06": 0.055}, {"note": "Its form is of a sort that usually isn't the lowest at this charge.", "r²SCAN": 0.073, "LAK": 0.075, "HSE06": 0.077}, {"note": "Its form is of a sort that usually isn't the lowest at this charge.", "r²SCAN": 0.054, "LAK": 0.057, "HSE06": 0.054}, {"note": "Its form is of a sort that usually isn't the lowest at this charge.", "r²SCAN": 0.032, "LAK": 0.033, "HSE06": 0.033}, {"note": "Its form is of a sort that usually isn't the lowest at this charge.", "r²SCAN": 0.057, "LAK": 0.059, "HSE06": 0.059}, {"note": "Its form is of a sort that usually isn't the lowest at this charge.", "r²SCAN": 0.069, "LAK": 0.071, "HSE06": 0.072}, {"note": "Its form is of a sort that usually isn't the lowest at this charge.", "r²SCAN": 0.049, "LAK": 0.051, "HSE06": 0.051}, {"note": "Its form is of a sort that usually isn't the lowest at this charge.", "r²SCAN": 0.04, "LAK": 0.041, "HSE06": 0.041}, {"note": "Its form is of a sort that usually isn't the lowest at this charge.", "r²SCAN": 0.075, "LAK": 0.078, "HSE06": 0.075}, {"note": "Its form leaves a lasting rearrangement of the film. Its form is of a sort that usually isn't the lowest at this charge.", "r²SCAN": 0.053, "LAK": 0.054, "HSE06": 0.054}, {"note": "Its form is of a sort that usually isn't the lowest at this charge.", "r²SCAN": 0.049, "LAK": 0.051, "HSE06": 0.05}, {"note": "Its form leaves a lasting rearrangement of the film. Its form lies over another that a wider search found at its site. Its form is of a sort that usually isn't the lowest at this charge.", "r²SCAN": 0.086, "LAK": 0.09, "HSE06": 0.087}, {"note": "Its form leaves a lasting rearrangement of the film. Its form is of a sort that usually isn't the lowest at this charge.", "r²SCAN": 0.083, "LAK": 0.087, "HSE06": 0.083}, {"note": "Its form leaves a lasting rearrangement of the film. Its form is of a sort that usually isn't the lowest at this charge.", "r²SCAN": 0.062, "LAK": 0.065, "HSE06": 0.063}, {"note": "Its form is of a sort that usually isn't the lowest at this charge.", "r²SCAN": 0.069, "LAK": 0.071, "HSE06": 0.072}, {"note": "Its form is of a sort that usually isn't the lowest at this charge.", "r²SCAN": 0.084, "LAK": 0.087, "HSE06": 0.087}, {"note": "Its form is of a sort that usually isn't the lowest at this charge.", "r²SCAN": 0.029, "LAK": 0.03, "HSE06": 0.03}, {"note": "Its form is of a sort that usually isn't the lowest at this charge.", "r²SCAN": 0.044, "LAK": 0.045, "HSE06": 0.045}, {"note": "Its form is of a sort that usually isn't the lowest at this charge.", "r²SCAN": 0.064, "LAK": 0.066, "HSE06": 0.066}, {"note": "Its form leaves a lasting rearrangement of the film. Its form is of a sort that usually isn't the lowest at this charge.", "r²SCAN": 0.084, "LAK": 0.087, "HSE06": 0.085}, {"note": "Its form is of a sort that usually isn't the lowest at this charge.", "r²SCAN": 0.047, "LAK": 0.05, "HSE06": 0.049}, {"note": "Its form is of a sort that usually isn't the lowest at this charge.", "r²SCAN": 0.078, "LAK": 0.081, "HSE06": 0.081}, {"note": "Its form is of a sort that usually isn't the lowest at this charge.", "r²SCAN": 0.064, "LAK": 0.066, "HSE06": 0.066}, {"note": "Its form is of a sort that usually isn't the lowest at this charge.", "r²SCAN": 0.061, "LAK": 0.063, "HSE06": 0.063}, {"note": "Its form is of a sort that usually isn't the lowest at this charge.", "r²SCAN": 0.039, "LAK": 0.041, "HSE06": 0.04}, {"note": "Its form leaves a lasting rearrangement of the film. Its form is of a sort that usually isn't the lowest at this charge.", "r²SCAN": 0.049, "LAK": 0.051, "HSE06": 0.051}, {"note": "Its form is of a sort that usually isn't the lowest at this charge.", "r²SCAN": 0.028, "LAK": 0.03, "HSE06": 0.029}, {"note": "Its form is of a sort that usually isn't the lowest at this charge.", "r²SCAN": 0.061, "LAK": 0.064, "HSE06": 0.062}], "agreement": {"margin": 0.002, "all methods": {"on_each_member's_sign": {"agree": 32, "disagree": 0}, "on_each_pair's_order": {"agree": 457, "disagree": 0, "too_close_to_tell": 39}}, "LAK against r²SCAN": {"on_each_member's_sign": {"agree": 32, "disagree": 0}, "on_each_pair's_order": {"agree": 459, "disagree": 0, "too_close_to_tell": 37}, "mean_difference": 0.00225, "mean_absolute_difference_as_percent_of_the_mean_size": 3.9, "mean_absolute_difference_in_changes_between_members_as_percent_of_their_mean_size": 4.8}, "HSE06 against r²SCAN": {"on_each_member's_sign": {"agree": 32, "disagree": 0}, "on_each_pair's_order": {"agree": 460, "disagree": 0, "too_close_to_tell": 36}, "mean_difference": 0.0015, "mean_absolute_difference_as_percent_of_the_mean_size": 2.6, "mean_absolute_difference_in_changes_between_members_as_percent_of_their_mean_size": 6.5}}}, {"quantity": "the size of ²H's C_Q at a hydroxyl's H at charge −1 (with two electrons trapped on metals), in MHz", "methods_and_checks": ["Plane-wave PAW DFT in VASP 6.6.1, with the potentials In_d, Ga_d_GW, Zn, O and H, at 450 eV, in a periodic amorphous cell of about 72 metal atoms, made self-consistent at the one k-point (¼, ¼, ¼). Each run begins with a rough one in PBEsol, which in a charged cell gives a BRMIX warning, as it starts from neutral atoms. Every run is a single point at a structure that r²SCAN relaxed in our DFT code, in a cell that a learned potential had quenched. A defect's structure is a minimum from a search about one site. It needn't be the lowest there, nor its charge the stable one. The cell has one defect for about 100 O, and a uniform background cancels any charge. Its O are matched to the perfect film's by the least movement, which also names any vacant site, and a distance from the defect is from the nearest of that site and its H. r²SCAN and LAK are meta-GGAs, and HSE06 is a screened hybrid. A quadrupole coupling, as NMR sees it, is C_Q = eQV_zz/h, where V_zz is the largest principal value in size of the electric field gradient at the nucleus, with the atoms at rest and no spin. η is that tensor's asymmetry, from 0 to 1, and near 1 the sign of C_Q means little. Q is 2.85783 for ²H, −25.58 for ¹⁷O, 772 for ¹¹⁵In, 107 for ⁷¹Ga and 122 for ⁶⁷Zn, in mb (Pyykkö, Mol. Phys. 116, 1328, 2018), the last good to 8%. The cores are frozen, so their polarisation is left out. The atoms described are any H, any hydroxyl's O, the nearest metal to any H on metal and, where electrons are trapped, the nearby metal or pair of metals whose spheres gain most s electrons in r²SCAN. Beside an H, those must also match the metals that hold the electrons in our DFT code. If that leaves no O or no metal, the most changed one is added, which is that within 4 Å whose 1s level the defect moves most, up or down. In, Ga and Zn count as bonded to O within 2.65, 2.35 and 2.5 Å, and to H within 2.45, 2.2 and 2.25, and H to O within 1.3. Against PySCF's r²SCAN with all electrons in 11 small molecules, the gradients at In, Ga and Zn were on average 10 to 12% too small with the usual potentials, and 2 to 4% with semicore ones, which free the next s and p shells. With either they were about 4% too small at O, and 3% too large at H. In four cells of amorphous InGaZnO₄, semicore potentials raised In's by 10%, Ga's by 9% and Zn's by 4%. No value here is corrected for that. In five defects' cells with the usual potentials, a cutoff of 600 eV or four k-points moved an element's in r²SCAN by under 1% on average. No larger cell was tried, and no second code has repeated a film. Against seven measured couplings of Zn, Ga and O in crystalline oxides and hydroxides, r²SCAN's median miss was 20%, which misses our bar of 15%, LAK's 20% and HSE06's 18%. r²SCAN's were 20 to 26% too small at three Ga, 43% at the one Zn, and up to 17% too large at three O. With semicore potentials, which we tried afterwards, its median miss was 18%. We found none at In or H, or in a film."], "members": [{"note": "Its form is shallow in r²SCAN, and may ionise in a larger cell. Its form leaves a lasting rearrangement of the film. Its form is of a sort that in HSE06 is almost never as stable as charge +1, except in Ga-rich films with no In.", "r²SCAN": 0.283, "LAK": 0.283, "HSE06": 0.284}, {"note": "Its form leaves a lasting rearrangement of the film. Its form is of a sort that in HSE06 is almost never as stable as charge +1, except in Ga-rich films with no In.", "r²SCAN": 0.296, "LAK": 0.296}, {"note": "Its form leaves a lasting rearrangement of the film. Its form is of a sort that in HSE06 is almost never as stable as charge +1, except in Ga-rich films with no In. Its form relaxes to another structure in HSE06.", "r²SCAN": 0.284, "LAK": 0.284, "HSE06": 0.285}, {"note": "Its form is of a sort that in HSE06 is almost never as stable as charge +1, except in Ga-rich films with no In.", "r²SCAN": 0.268, "LAK": 0.268, "HSE06": 0.27}, {"note": "Its form is of a sort that in HSE06 is almost never as stable as charge +1, except in Ga-rich films with no In.", "r²SCAN": 0.262, "LAK": 0.261, "HSE06": 0.264}, {"note": "Its form is shallow in r²SCAN, and may ionise in a larger cell. Its form is of a sort that in HSE06 is almost never as stable as charge +1, except in Ga-rich films with no In.", "r²SCAN": 0.202, "LAK": 0.199, "HSE06": 0.202}, {"note": "Its form leaves a lasting rearrangement of the film. Its form is of a sort that in HSE06 is almost never as stable as charge +1, except in Ga-rich films with no In.", "r²SCAN": 0.295, "LAK": 0.295}, {"note": "Its form is shallow in r²SCAN, and may ionise in a larger cell. Its form is of a sort that in HSE06 is almost never as stable as charge +1, except in Ga-rich films with no In.", "r²SCAN": 0.27, "LAK": 0.269, "HSE06": 0.271}, {"note": "Its form is shallow in r²SCAN, and may ionise in a larger cell. Its form leaves a lasting rearrangement of the film. Its form is of a sort that in HSE06 is almost never as stable as charge +1, except in Ga-rich films with no In.", "r²SCAN": 0.304, "LAK": 0.305, "HSE06": 0.306}, {"note": "Its form is shallow in r²SCAN, and may ionise in a larger cell. Its form leaves a lasting rearrangement of the film. Its form is of a sort that in HSE06 is almost never as stable as charge +1, except in Ga-rich films with no In.", "r²SCAN": 0.238, "LAK": 0.237, "HSE06": 0.239}, {"note": "Its form leaves a lasting rearrangement of the film. Its form is of a sort that in HSE06 is almost never as stable as charge +1, except in Ga-rich films with no In.", "r²SCAN": 0.307, "LAK": 0.308, "HSE06": 0.31}, {"note": "Its form is shallow in r²SCAN, and may ionise in a larger cell. Its form leaves a lasting rearrangement of the film. Its form is of a sort that in HSE06 is almost never as stable as charge +1, except in Ga-rich films with no In.", "r²SCAN": 0.188, "LAK": 0.186, "HSE06": 0.189}, {"note": "Its form leaves a lasting rearrangement of the film. Its form is of a sort that in HSE06 is almost never as stable as charge +1, except in Ga-rich films with no In.", "r²SCAN": 0.308, "LAK": 0.309, "HSE06": 0.309}, {"note": "Its form is shallow in r²SCAN, and may ionise in a larger cell. Its form leaves a lasting rearrangement of the film. Its form is of a sort that in HSE06 is almost never as stable as charge +1, except in Ga-rich films with no In.", "r²SCAN": 0.271, "LAK": 0.271, "HSE06": 0.272}, {"note": "Its form is shallow in r²SCAN, and may ionise in a larger cell. Its form leaves a lasting rearrangement of the film. Its form lies over another that a wider search found at its site. Its form is of a sort that in HSE06 is almost never as stable as charge +1, except in Ga-rich films with no In.", "r²SCAN": 0.17, "LAK": 0.167, "HSE06": 0.17}, {"note": "Its form is of a sort that in HSE06 is almost never as stable as charge +1, except in Ga-rich films with no In.", "r²SCAN": 0.272, "LAK": 0.272, "HSE06": 0.273}, {"note": "Its form leaves a lasting rearrangement of the film. Its form lies over another that a wider search found at its site. Its form is of a sort that in HSE06 is almost never as stable as charge +1, except in Ga-rich films with no In.", "r²SCAN": 0.157, "LAK": 0.153, "HSE06": 0.157}, {"note": "Its form leaves a lasting rearrangement of the film. Its form lies over another that a wider search found at its site. Its form is of a sort that in HSE06 is almost never as stable as charge +1, except in Ga-rich films with no In.", "r²SCAN": 0.208, "LAK": 0.206, "HSE06": 0.209}, {"note": "Its form leaves a lasting rearrangement of the film. Its form is of a sort that in HSE06 is almost never as stable as charge +1, except in Ga-rich films with no In.", "r²SCAN": 0.212, "LAK": 0.21, "HSE06": 0.213}, {"note": "Its form leaves a lasting rearrangement of the film. Its form is of a sort that in HSE06 is almost never as stable as charge +1, except in Ga-rich films with no In.", "r²SCAN": 0.277, "LAK": 0.278, "HSE06": 0.279}, {"note": "Its form leaves a lasting rearrangement of the film. Its form is of a sort that in HSE06 is almost never as stable as charge +1, except in Ga-rich films with no In.", "r²SCAN": 0.288, "LAK": 0.288, "HSE06": 0.29}, {"note": "Its form is of a sort that in HSE06 is almost never as stable as charge +1, except in Ga-rich films with no In.", "r²SCAN": 0.229, "LAK": 0.227, "HSE06": 0.23}, {"note": "Its form leaves a lasting rearrangement of the film. Its form is of a sort that in HSE06 is almost never as stable as charge +1, except in Ga-rich films with no In.", "r²SCAN": 0.238, "LAK": 0.237, "HSE06": 0.239}, {"note": "Its form leaves a lasting rearrangement of the film. Its form lies over another that a wider search found at its site. Its form is of a sort that in HSE06 is almost never as stable as charge +1, except in Ga-rich films with no In."}, {"note": "Its form is shallow in r²SCAN, and may ionise in a larger cell. Its form is of a sort that in HSE06 is almost never as stable as charge +1, except in Ga-rich films with no In.", "r²SCAN": 0.291, "LAK": 0.291, "HSE06": 0.293}, {"note": "Its form is of a sort that in HSE06 is almost never as stable as charge +1, except in Ga-rich films with no In.", "r²SCAN": 0.245, "LAK": 0.244, "HSE06": 0.247}, {"note": "Its form is shallow in r²SCAN, and may ionise in a larger cell. Its form is of a sort that in HSE06 is almost never as stable as charge +1, except in Ga-rich films with no In."}, {"note": "Its form is of a sort that in HSE06 is almost never as stable as charge +1, except in Ga-rich films with no In.", "r²SCAN": 0.272, "LAK": 0.272, "HSE06": 0.273}, {"note": "Its form leaves a lasting rearrangement of the film. Its form is of a sort that in HSE06 is almost never as stable as charge +1, except in Ga-rich films with no In. Its form relaxes to another structure in HSE06.", "r²SCAN": 0.238, "LAK": 0.237}, {"note": "Its form leaves a lasting rearrangement of the film. Its form is of a sort that in HSE06 is almost never as stable as charge +1, except in Ga-rich films with no In.", "r²SCAN": 0.149, "LAK": 0.145, "HSE06": 0.148}, {"note": "Its form is of a sort that in HSE06 is almost never as stable as charge +1, except in Ga-rich films with no In.", "r²SCAN": 0.19, "LAK": 0.187, "HSE06": 0.19}, {"note": "Its form leaves a lasting rearrangement of the film. Its form is of a sort that in HSE06 is almost never as stable as charge +1, except in Ga-rich films with no In.", "HSE06": 0.243}]}, {"quantity": "the size of ¹¹⁵In's C_Q at a metal with a share of the trapped electrons at charge −1 (with two electrons trapped on metals), in MHz", "methods_and_checks": ["Plane-wave PAW DFT in VASP 6.6.1, with the potentials In_d, Ga_d_GW, Zn, O and H, at 450 eV, in a periodic amorphous cell of about 72 metal atoms, made self-consistent at the one k-point (¼, ¼, ¼). Each run begins with a rough one in PBEsol, which in a charged cell gives a BRMIX warning, as it starts from neutral atoms. Every run is a single point at a structure that r²SCAN relaxed in our DFT code, in a cell that a learned potential had quenched. A defect's structure is a minimum from a search about one site. It needn't be the lowest there, nor its charge the stable one. The cell has one defect for about 100 O, and a uniform background cancels any charge. Its O are matched to the perfect film's by the least movement, which also names any vacant site, and a distance from the defect is from the nearest of that site and its H. r²SCAN and LAK are meta-GGAs, and HSE06 is a screened hybrid. A quadrupole coupling, as NMR sees it, is C_Q = eQV_zz/h, where V_zz is the largest principal value in size of the electric field gradient at the nucleus, with the atoms at rest and no spin. η is that tensor's asymmetry, from 0 to 1, and near 1 the sign of C_Q means little. Q is 2.85783 for ²H, −25.58 for ¹⁷O, 772 for ¹¹⁵In, 107 for ⁷¹Ga and 122 for ⁶⁷Zn, in mb (Pyykkö, Mol. Phys. 116, 1328, 2018), the last good to 8%. The cores are frozen, so their polarisation is left out. The atoms described are any H, any hydroxyl's O, the nearest metal to any H on metal and, where electrons are trapped, the nearby metal or pair of metals whose spheres gain most s electrons in r²SCAN. Beside an H, those must also match the metals that hold the electrons in our DFT code. If that leaves no O or no metal, the most changed one is added, which is that within 4 Å whose 1s level the defect moves most, up or down. In, Ga and Zn count as bonded to O within 2.65, 2.35 and 2.5 Å, and to H within 2.45, 2.2 and 2.25, and H to O within 1.3. Against PySCF's r²SCAN with all electrons in 11 small molecules, the gradients at In, Ga and Zn were on average 10 to 12% too small with the usual potentials, and 2 to 4% with semicore ones, which free the next s and p shells. With either they were about 4% too small at O, and 3% too large at H. In four cells of amorphous InGaZnO₄, semicore potentials raised In's by 10%, Ga's by 9% and Zn's by 4%. No value here is corrected for that. In five defects' cells with the usual potentials, a cutoff of 600 eV or four k-points moved an element's in r²SCAN by under 1% on average. No larger cell was tried, and no second code has repeated a film. Against seven measured couplings of Zn, Ga and O in crystalline oxides and hydroxides, r²SCAN's median miss was 20%, which misses our bar of 15%, LAK's 20% and HSE06's 18%. r²SCAN's were 20 to 26% too small at three Ga, 43% at the one Zn, and up to 17% too large at three O. With semicore potentials, which we tried afterwards, its median miss was 18%. We found none at In or H, or in a film."], "members": [{"member": "cell 1, site 110, In 10 (3 O)", "note": "Its form is shallow in r²SCAN, and may ionise in a larger cell. Its form leaves a lasting rearrangement of the film. Its form is of a sort that in HSE06 is almost never as stable as charge +1, except in Ga-rich films with no In.", "r²SCAN": 223.0, "LAK": 230.0, "HSE06": 231.0}, {"member": "cell 1, site 111, In 12 (3 O)", "note": "Its form leaves a lasting rearrangement of the film. Its form is of a sort that in HSE06 is almost never as stable as charge +1, except in Ga-rich films with no In.", "r²SCAN": 380.0, "LAK": 381.0, "HSE06": 403.0}, {"member": "cell 1, site 145, In 3 (3 O)", "note": "Its form leaves a lasting rearrangement of the film. Its form is of a sort that in HSE06 is almost never as stable as charge +1, except in Ga-rich films with no In. Its form relaxes to another structure in HSE06.", "r²SCAN": 323.0, "LAK": 330.0, "HSE06": 339.0}, {"member": "cell 1, site 145, In 8 (5 O)", "note": "Its form leaves a lasting rearrangement of the film. Its form is of a sort that in HSE06 is almost never as stable as charge +1, except in Ga-rich films with no In. Its form relaxes to another structure in HSE06.", "LAK": 182.0}, {"member": "cell 1, site 158, In 17 (5 O)", "note": "Its form is of a sort that in HSE06 is almost never as stable as charge +1, except in Ga-rich films with no In.", "r²SCAN": 266.0, "LAK": 280.0, "HSE06": 287.0}, {"member": "cell 1, site 158, In 20 (4 O)", "note": "Its form is of a sort that in HSE06 is almost never as stable as charge +1, except in Ga-rich films with no In.", "r²SCAN": 145.0, "LAK": 149.0, "HSE06": 157.0}, {"member": "cell 2, site 116, In 4 (4 O)", "note": "Its form is of a sort that in HSE06 is almost never as stable as charge +1, except in Ga-rich films with no In.", "r²SCAN": 230.0, "LAK": 240.0, "HSE06": 243.0}, {"member": "cell 2, site 116, In 9 (4 O)", "note": "Its form is of a sort that in HSE06 is almost never as stable as charge +1, except in Ga-rich films with no In.", "r²SCAN": 344.0, "LAK": 354.0, "HSE06": 360.0}, {"member": "cell 3, site 116, In 2 (3 O)", "note": "Its form is shallow in r²SCAN, and may ionise in a larger cell. Its form leaves a lasting rearrangement of the film. Its form is of a sort that in HSE06 is almost never as stable as charge +1, except in Ga-rich films with no In.", "r²SCAN": 409.0, "LAK": 414.0, "HSE06": 435.0}, {"member": "cell 3, site 84, In 13 (4 O)", "note": "Its form leaves a lasting rearrangement of the film. Its form is of a sort that in HSE06 is almost never as stable as charge +1, except in Ga-rich films with no In.", "r²SCAN": 340.0, "LAK": 353.0, "HSE06": 363.0}, {"member": "cell 3, site 84, In 22 (4 O)", "note": "Its form leaves a lasting rearrangement of the film. Its form is of a sort that in HSE06 is almost never as stable as charge +1, except in Ga-rich films with no In.", "r²SCAN": 396.0, "LAK": 395.0, "HSE06": 416.0}, {"member": "cell 3, site 93, In 20 (4 O)", "note": "Its form is shallow in r²SCAN, and may ionise in a larger cell. Its form leaves a lasting rearrangement of the film. Its form is of a sort that in HSE06 is almost never as stable as charge +1, except in Ga-rich films with no In.", "r²SCAN": 256.0, "LAK": 268.0, "HSE06": 281.0}, {"member": "cell 4, site 114, In 8 (4 O)", "note": "Its form leaves a lasting rearrangement of the film. Its form is of a sort that in HSE06 is almost never as stable as charge +1, except in Ga-rich films with no In.", "r²SCAN": 346.0, "LAK": 355.0, "HSE06": 369.0}, {"member": "cell 4, site 130, In 0 (4 O)", "note": "Its form is shallow in r²SCAN, and may ionise in a larger cell. Its form leaves a lasting rearrangement of the film. Its form is of a sort that in HSE06 is almost never as stable as charge +1, except in Ga-rich films with no In.", "r²SCAN": 354.0, "LAK": 362.0, "HSE06": 377.0}, {"member": "cell 4, site 130, In 4 (5 O)", "note": "Its form is shallow in r²SCAN, and may ionise in a larger cell. Its form leaves a lasting rearrangement of the film. Its form is of a sort that in HSE06 is almost never as stable as charge +1, except in Ga-rich films with no In.", "r²SCAN": 148.0, "LAK": 149.0, "HSE06": 155.0}, {"member": "cell 4, site 141, In 13 (4 O)", "note": "Its form is shallow in r²SCAN, and may ionise in a larger cell. Its form leaves a lasting rearrangement of the film. Its form lies over another that a wider search found at its site. Its form is of a sort that in HSE06 is almost never as stable as charge +1, except in Ga-rich films with no In.", "r²SCAN": 330.0, "LAK": 333.0, "HSE06": 351.0}, {"member": "cell 4, site 141, In 7 (5 O)", "note": "Its form is shallow in r²SCAN, and may ionise in a larger cell. Its form leaves a lasting rearrangement of the film. Its form lies over another that a wider search found at its site. Its form is of a sort that in HSE06 is almost never as stable as charge +1, except in Ga-rich films with no In.", "r²SCAN": 203.0, "LAK": 216.0, "HSE06": 225.0}, {"member": "cell 4, site 86, In 15 (2 O)", "note": "Its form is of a sort that in HSE06 is almost never as stable as charge +1, except in Ga-rich films with no In.", "r²SCAN": 572.0, "LAK": 575.0, "HSE06": 598.0}, {"member": "cell 5, site 152, In 7 (4 O)", "note": "Its form leaves a lasting rearrangement of the film. Its form lies over another that a wider search found at its site. Its form is of a sort that in HSE06 is almost never as stable as charge +1, except in Ga-rich films with no In.", "r²SCAN": 341.0, "LAK": 343.0, "HSE06": 359.0}, {"member": "cell 5, site 166, In 16 (3 O)", "note": "Its form leaves a lasting rearrangement of the film. Its form is of a sort that in HSE06 is almost never as stable as charge +1, except in Ga-rich films with no In.", "r²SCAN": 311.0, "LAK": 317.0, "HSE06": 333.0}, {"member": "cell 5, site 99, In 13 (3 O)", "note": "Its form leaves a lasting rearrangement of the film. Its form is of a sort that in HSE06 is almost never as stable as charge +1, except in Ga-rich films with no In.", "r²SCAN": 403.0, "LAK": 401.0, "HSE06": 421.0}, {"member": "cell 5, site 99, In 3 (4 O)", "note": "Its form leaves a lasting rearrangement of the film. Its form is of a sort that in HSE06 is almost never as stable as charge +1, except in Ga-rich films with no In.", "r²SCAN": 157.0, "HSE06": 170.0}, {"member": "cell 6, site 106, In 2 (4 O)", "note": "Its form leaves a lasting rearrangement of the film. Its form is of a sort that in HSE06 is almost never as stable as charge +1, except in Ga-rich films with no In.", "r²SCAN": 268.0, "LAK": 280.0, "HSE06": 284.0}, {"member": "cell 6, site 106, In 3 (4 O)", "note": "Its form leaves a lasting rearrangement of the film. Its form is of a sort that in HSE06 is almost never as stable as charge +1, except in Ga-rich films with no In.", "r²SCAN": 183.0, "LAK": 187.0, "HSE06": 194.0}, {"member": "cell 6, site 156, In 3 (3 O)", "note": "Its form is of a sort that in HSE06 is almost never as stable as charge +1, except in Ga-rich films with no In.", "r²SCAN": 418.0, "LAK": 422.0, "HSE06": 447.0}, {"member": "cell 6, site 164, In 15 (4 O)", "note": "Its form leaves a lasting rearrangement of the film. Its form is of a sort that in HSE06 is almost never as stable as charge +1, except in Ga-rich films with no In.", "r²SCAN": 242.0, "LAK": 249.0, "HSE06": 256.0}, {"member": "cell 6, site 78, In 0 (3 O)", "note": "Its form leaves a lasting rearrangement of the film. Its form lies over another that a wider search found at its site. Its form is of a sort that in HSE06 is almost never as stable as charge +1, except in Ga-rich films with no In.", "r²SCAN": 210.0, "LAK": 216.0, "HSE06": 223.0}, {"member": "cell 7, site 120, In 21 (4 O)", "note": "Its form is shallow in r²SCAN, and may ionise in a larger cell. Its form is of a sort that in HSE06 is almost never as stable as charge +1, except in Ga-rich films with no In.", "r²SCAN": 184.0, "LAK": 202.0, "HSE06": 204.0}, {"member": "cell 7, site 136, In 21 (4 O)", "note": "Its form is of a sort that in HSE06 is almost never as stable as charge +1, except in Ga-rich films with no In.", "r²SCAN": 233.0, "LAK": 248.0, "HSE06": 254.0}, {"note": "Its form is shallow in r²SCAN, and may ionise in a larger cell. Its form is of a sort that in HSE06 is almost never as stable as charge +1, except in Ga-rich films with no In."}, {"member": "cell 8, site 127, In 13 (4 O)", "note": "Its form leaves a lasting rearrangement of the film. Its form is of a sort that in HSE06 is almost never as stable as charge +1, except in Ga-rich films with no In. Its form relaxes to another structure in HSE06.", "r²SCAN": 183.0, "LAK": 195.0, "HSE06": 194.0}, {"member": "cell 8, site 127, In 19 (4 O)", "note": "Its form leaves a lasting rearrangement of the film. Its form is of a sort that in HSE06 is almost never as stable as charge +1, except in Ga-rich films with no In. Its form relaxes to another structure in HSE06.", "r²SCAN": 237.0, "LAK": 246.0, "HSE06": 254.0}, {"member": "cell 8, site 142, In 1 (4 O)", "note": "Its form leaves a lasting rearrangement of the film. Its form is of a sort that in HSE06 is almost never as stable as charge +1, except in Ga-rich films with no In.", "r²SCAN": 110.0, "LAK": 112.0, "HSE06": 117.0}, {"member": "cell 8, site 142, In 3 (3 O)", "note": "Its form leaves a lasting rearrangement of the film. Its form is of a sort that in HSE06 is almost never as stable as charge +1, except in Ga-rich films with no In.", "r²SCAN": 180.0, "LAK": 193.0, "HSE06": 195.0}, {"member": "cell 8, site 85, In 15 (5 O)", "note": "Its form is of a sort that in HSE06 is almost never as stable as charge +1, except in Ga-rich films with no In.", "r²SCAN": 202.0, "LAK": 205.0, "HSE06": 216.0}, {"member": "cell 8, site 85, In 21 (4 O)", "note": "Its form is of a sort that in HSE06 is almost never as stable as charge +1, except in Ga-rich films with no In.", "r²SCAN": 253.0, "LAK": 264.0, "HSE06": 272.0}, {"member": "cell 8, site 88, In 11 (3 O)", "note": "Its form leaves a lasting rearrangement of the film. Its form is of a sort that in HSE06 is almost never as stable as charge +1, except in Ga-rich films with no In.", "r²SCAN": 215.0, "LAK": 227.0, "HSE06": 233.0}, {"member": "cell 8, site 88, In 8 (4 O)", "note": "Its form leaves a lasting rearrangement of the film. Its form is of a sort that in HSE06 is almost never as stable as charge +1, except in Ga-rich films with no In.", "r²SCAN": 192.0, "LAK": 199.0, "HSE06": 204.0}]}, {"quantity": "the size of ¹¹⁵In's C_Q at the nearest metal to an H on metal at charge −1, in MHz", "methods_and_checks": ["Plane-wave PAW DFT in VASP 6.6.1, with the potentials In_d, Ga_d_GW, Zn, O and H, at 450 eV, in a periodic amorphous cell of about 72 metal atoms, made self-consistent at the one k-point (¼, ¼, ¼). Each run begins with a rough one in PBEsol, which in a charged cell gives a BRMIX warning, as it starts from neutral atoms. Every run is a single point at a structure that r²SCAN relaxed in our DFT code, in a cell that a learned potential had quenched. A defect's structure is a minimum from a search about one site. It needn't be the lowest there, nor its charge the stable one. The cell has one defect for about 100 O, and a uniform background cancels any charge. Its O are matched to the perfect film's by the least movement, which also names any vacant site, and a distance from the defect is from the nearest of that site and its H. r²SCAN and LAK are meta-GGAs, and HSE06 is a screened hybrid. A quadrupole coupling, as NMR sees it, is C_Q = eQV_zz/h, where V_zz is the largest principal value in size of the electric field gradient at the nucleus, with the atoms at rest and no spin. η is that tensor's asymmetry, from 0 to 1, and near 1 the sign of C_Q means little. Q is 2.85783 for ²H, −25.58 for ¹⁷O, 772 for ¹¹⁵In, 107 for ⁷¹Ga and 122 for ⁶⁷Zn, in mb (Pyykkö, Mol. Phys. 116, 1328, 2018), the last good to 8%. The cores are frozen, so their polarisation is left out. The atoms described are any H, any hydroxyl's O, the nearest metal to any H on metal and, where electrons are trapped, the nearby metal or pair of metals whose spheres gain most s electrons in r²SCAN. Beside an H, those must also match the metals that hold the electrons in our DFT code. If that leaves no O or no metal, the most changed one is added, which is that within 4 Å whose 1s level the defect moves most, up or down. In, Ga and Zn count as bonded to O within 2.65, 2.35 and 2.5 Å, and to H within 2.45, 2.2 and 2.25, and H to O within 1.3. Against PySCF's r²SCAN with all electrons in 11 small molecules, the gradients at In, Ga and Zn were on average 10 to 12% too small with the usual potentials, and 2 to 4% with semicore ones, which free the next s and p shells. With either they were about 4% too small at O, and 3% too large at H. In four cells of amorphous InGaZnO₄, semicore potentials raised In's by 10%, Ga's by 9% and Zn's by 4%. No value here is corrected for that. In five defects' cells with the usual potentials, a cutoff of 600 eV or four k-points moved an element's in r²SCAN by under 1% on average. No larger cell was tried, and no second code has repeated a film. Against seven measured couplings of Zn, Ga and O in crystalline oxides and hydroxides, r²SCAN's median miss was 20%, which misses our bar of 15%, LAK's 20% and HSE06's 18%. r²SCAN's were 20 to 26% too small at three Ga, 43% at the one Zn, and up to 17% too large at three O. With semicore potentials, which we tried afterwards, its median miss was 18%. We found none at In or H, or in a film."], "members": [{"member": "cell 1, site 110, In 21 (5 O and 1 H)", "note": "Its form is of a sort that usually isn't the lowest at this charge.", "r²SCAN": 185.0, "LAK": 186.0, "HSE06": 191.0}, {"member": "cell 1, site 145, In 3 (4 O and 1 H)", "note": "Its form leaves a lasting rearrangement of the film. Its form is of a sort that usually isn't the lowest at this charge.", "r²SCAN": 486.0, "LAK": 477.0, "HSE06": 508.0}, {"member": "cell 4, site 86, In 20 (5 O and 1 H)", "note": "Its form is of a sort that usually isn't the lowest at this charge.", "r²SCAN": 154.0, "LAK": 156.0, "HSE06": 160.0}, {"member": "cell 5, site 152, In 1 (4 O and 1 H)", "note": "Its form leaves a lasting rearrangement of the film. Its form is of a sort that usually isn't the lowest at this charge.", "r²SCAN": 508.0, "LAK": 501.0, "HSE06": 535.0}, {"member": "cell 6, site 106, In 9 (5 O and 1 H)", "note": "Its form is of a sort that usually isn't the lowest at this charge.", "r²SCAN": 126.0, "LAK": 125.0, "HSE06": 133.0}, {"member": "cell 7, site 120, In 5 (4 O and 1 H)", "note": "Its form is of a sort that usually isn't the lowest at this charge.", "r²SCAN": 109.0, "LAK": 108.0, "HSE06": 116.0}, {"member": "cell 8, site 127, In 13 (5 O and 1 H)", "note": "Its form is of a sort that usually isn't the lowest at this charge.", "r²SCAN": 132.0, "LAK": 131.0, "HSE06": 140.0}, {"member": "cell 8, site 85, In 16 (4 O and 1 H)", "note": "Its form is of a sort that usually isn't the lowest at this charge.", "r²SCAN": 257.0, "LAK": 254.0, "HSE06": 272.0}, {"member": "cell 8, site 88, In 9 (4 O and 1 H)", "note": "Its form is of a sort that usually isn't the lowest at this charge.", "r²SCAN": 108.0, "LAK": 106.0, "HSE06": 113.0}], "agreement": {"margin": 2.0, "all methods": {"on_each_member's_sign": {"agree": 9, "disagree": 0}, "on_each_pair's_order": {"agree": 35, "disagree": 0, "too_close_to_tell": 1}}, "LAK against r²SCAN": {"on_each_member's_sign": {"agree": 9, "disagree": 0}, "on_each_pair's_order": {"agree": 35, "disagree": 0, "too_close_to_tell": 1}, "mean_difference": -2.33, "mean_absolute_difference_as_percent_of_the_mean_size": 1.3, "mean_absolute_difference_in_changes_between_members_as_percent_of_their_mean_size": 2.4}, "HSE06 against r²SCAN": {"on_each_member's_sign": {"agree": 9, "disagree": 0}, "on_each_pair's_order": {"agree": 35, "disagree": 0, "too_close_to_tell": 1}, "mean_difference": 11.4, "mean_absolute_difference_as_percent_of_the_mean_size": 5.0, "mean_absolute_difference_in_changes_between_members_as_percent_of_their_mean_size": 5.1}}}, {"quantity": "the size of ¹⁷O's C_Q at the most changed O within 4 Å at charge −1, in MHz", "methods_and_checks": ["Plane-wave PAW DFT in VASP 6.6.1, with the potentials In_d, Ga_d_GW, Zn, O and H, at 450 eV, in a periodic amorphous cell of about 72 metal atoms, made self-consistent at the one k-point (¼, ¼, ¼). Each run begins with a rough one in PBEsol, which in a charged cell gives a BRMIX warning, as it starts from neutral atoms. Every run is a single point at a structure that r²SCAN relaxed in our DFT code, in a cell that a learned potential had quenched. A defect's structure is a minimum from a search about one site. It needn't be the lowest there, nor its charge the stable one. The cell has one defect for about 100 O, and a uniform background cancels any charge. Its O are matched to the perfect film's by the least movement, which also names any vacant site, and a distance from the defect is from the nearest of that site and its H. r²SCAN and LAK are meta-GGAs, and HSE06 is a screened hybrid. A quadrupole coupling, as NMR sees it, is C_Q = eQV_zz/h, where V_zz is the largest principal value in size of the electric field gradient at the nucleus, with the atoms at rest and no spin. η is that tensor's asymmetry, from 0 to 1, and near 1 the sign of C_Q means little. Q is 2.85783 for ²H, −25.58 for ¹⁷O, 772 for ¹¹⁵In, 107 for ⁷¹Ga and 122 for ⁶⁷Zn, in mb (Pyykkö, Mol. Phys. 116, 1328, 2018), the last good to 8%. The cores are frozen, so their polarisation is left out. The atoms described are any H, any hydroxyl's O, the nearest metal to any H on metal and, where electrons are trapped, the nearby metal or pair of metals whose spheres gain most s electrons in r²SCAN. Beside an H, those must also match the metals that hold the electrons in our DFT code. If that leaves no O or no metal, the most changed one is added, which is that within 4 Å whose 1s level the defect moves most, up or down. In, Ga and Zn count as bonded to O within 2.65, 2.35 and 2.5 Å, and to H within 2.45, 2.2 and 2.25, and H to O within 1.3. Against PySCF's r²SCAN with all electrons in 11 small molecules, the gradients at In, Ga and Zn were on average 10 to 12% too small with the usual potentials, and 2 to 4% with semicore ones, which free the next s and p shells. With either they were about 4% too small at O, and 3% too large at H. In four cells of amorphous InGaZnO₄, semicore potentials raised In's by 10%, Ga's by 9% and Zn's by 4%. No value here is corrected for that. In five defects' cells with the usual potentials, a cutoff of 600 eV or four k-points moved an element's in r²SCAN by under 1% on average. No larger cell was tried, and no second code has repeated a film. Against seven measured couplings of Zn, Ga and O in crystalline oxides and hydroxides, r²SCAN's median miss was 20%, which misses our bar of 15%, LAK's 20% and HSE06's 18%. r²SCAN's were 20 to 26% too small at three Ga, 43% at the one Zn, and up to 17% too large at three O. With semicore potentials, which we tried afterwards, its median miss was 18%. We found none at In or H, or in a film."], "members": [{"member": "cell 1, site 110, O 73 (In2GaZn)", "note": "Its form is of a sort that usually isn't the lowest at this charge.", "r²SCAN": 2.18, "LAK": 2.16, "HSE06": 2.2}, {"member": "cell 1, site 111, O 97 (Ga2Zn)", "note": "Its form leaves a lasting rearrangement of the film. Its form is of a sort that usually isn't the lowest at this charge.", "r²SCAN": 4.4, "LAK": 4.03, "HSE06": 4.61}, {"member": "cell 1, site 145, O 80 (InZn2)", "note": "Its form leaves a lasting rearrangement of the film. Its form is of a sort that usually isn't the lowest at this charge.", "r²SCAN": 4.68, "LAK": 4.23, "HSE06": 4.96}, {"member": "cell 1, site 158, O 164 (In2GaZn)", "note": "Its form is of a sort that usually isn't the lowest at this charge.", "r²SCAN": 3.27, "LAK": 3.07, "HSE06": 3.43}, {"member": "cell 2, site 116, O 88 (InGaZn2)", "note": "Its form is of a sort that usually isn't the lowest at this charge.", "r²SCAN": 4.27, "LAK": 4.06, "HSE06": 4.43}, {"note": "Its form is of a sort that usually isn't the lowest at this charge.", "r²SCAN": 3.84, "LAK": 3.64, "HSE06": 4.05}, {"member": "cell 2, site 166, O 86 (Ga2Zn2)", "note": "Its form is of a sort that usually isn't the lowest at this charge.", "r²SCAN": 2.6, "LAK": 2.45, "HSE06": 2.66}, {"member": "cell 2, site 81, O 124 (In2Zn)", "note": "Its form is of a sort that usually isn't the lowest at this charge.", "r²SCAN": 4.54, "LAK": 4.15, "HSE06": 4.79}, {"member": "cell 3, site 116, O 97 (GaZn2)", "note": "Its form is of a sort that usually isn't the lowest at this charge.", "r²SCAN": 4.53, "LAK": 4.24, "HSE06": 4.66}, {"member": "cell 3, site 129, O 160 (GaZn3)", "note": "Its form is of a sort that usually isn't the lowest at this charge.", "r²SCAN": 2.47, "LAK": 2.39, "HSE06": 2.58}, {"member": "cell 3, site 93, O 136 (In3Zn)", "note": "Its form is of a sort that usually isn't the lowest at this charge.", "r²SCAN": 4.02, "LAK": 3.67, "HSE06": 4.27}, {"member": "cell 4, site 114, O 78 (GaZn3)", "note": "Its form is of a sort that usually isn't the lowest at this charge.", "r²SCAN": 3.69, "LAK": 3.52, "HSE06": 3.82}, {"member": "cell 4, site 130, O 97 (GaZn2)", "note": "Its form is of a sort that usually isn't the lowest at this charge.", "r²SCAN": 4.46, "LAK": 4.27, "HSE06": 4.59}, {"member": "cell 4, site 141, O 98 (Zn4)", "note": "Its form leaves a lasting rearrangement of the film. Its form is of a sort that usually isn't the lowest at this charge.", "r²SCAN": 2.42, "LAK": 2.29, "HSE06": 2.46}, {"note": "Its form is of a sort that usually isn't the lowest at this charge.", "r²SCAN": 3.87, "LAK": 3.61, "HSE06": 4.02}, {"member": "cell 5, site 101, O 101 (In2Ga)", "note": "Its form leaves a lasting rearrangement of the film. Its form lies over another that a wider search found at its site. Its form is of a sort that usually isn't the lowest at this charge.", "r²SCAN": 4.4, "LAK": 4.01, "HSE06": 4.67}, {"member": "cell 5, site 101, from a later search, O 94 (Ga2)", "note": "Its form leaves a lasting rearrangement of the film. Its form is of a sort that usually isn't the lowest at this charge.", "r²SCAN": 6.37, "LAK": 5.91, "HSE06": 6.62}, {"member": "cell 5, site 152, O 126 (In2Ga)", "note": "Its form leaves a lasting rearrangement of the film. Its form is of a sort that usually isn't the lowest at this charge.", "r²SCAN": 5.62, "LAK": 5.29, "HSE06": 5.83}, {"member": "cell 5, site 166, O 166 (GaZn2)", "note": "Its form is of a sort that usually isn't the lowest at this charge.", "r²SCAN": 4.88, "LAK": 4.68, "HSE06": 5.01}, {"member": "cell 5, site 99, O 93 (InGa2)", "note": "Its form is of a sort that usually isn't the lowest at this charge.", "r²SCAN": 3.97, "LAK": 3.67, "HSE06": 4.12}, {"member": "cell 6, site 106, O 106 (In2Ga)", "note": "Its form is of a sort that usually isn't the lowest at this charge.", "r²SCAN": 3.69, "LAK": 3.34, "HSE06": 3.83}, {"member": "cell 6, site 156, O 156 (In4Zn)", "note": "Its form is of a sort that usually isn't the lowest at this charge.", "r²SCAN": 0.56, "LAK": 0.52, "HSE06": 0.61}, {"member": "cell 6, site 164, O 113 (InZn3)", "note": "Its form is of a sort that usually isn't the lowest at this charge.", "r²SCAN": 2.44, "LAK": 2.28, "HSE06": 2.65}, {"member": "cell 6, site 78, O 139 (InGaZn)", "note": "Its form leaves a lasting rearrangement of the film. Its form is of a sort that usually isn't the lowest at this charge.", "r²SCAN": 2.76, "LAK": 2.5, "HSE06": 2.95}, {"member": "cell 7, site 120, O 93 (Ga2Zn)", "note": "Its form is of a sort that usually isn't the lowest at this charge.", "r²SCAN": 5.03, "LAK": 4.67, "HSE06": 5.22}, {"member": "cell 7, site 136, O 128 (InGaZn)", "note": "Its form is of a sort that usually isn't the lowest at this charge.", "r²SCAN": 4.61, "LAK": 4.31, "HSE06": 4.8}, {"note": "Its form is of a sort that usually isn't the lowest at this charge.", "r²SCAN": 1.78, "LAK": 1.72, "HSE06": 1.91}, {"member": "cell 7, site 152, O 91 (In2GaZn)", "note": "Its form is of a sort that usually isn't the lowest at this charge.", "r²SCAN": 2.16, "LAK": 2.17, "HSE06": 2.17}, {"member": "cell 8, site 127, O 148 (In3Zn)", "note": "Its form is of a sort that usually isn't the lowest at this charge.", "r²SCAN": 1.02, "LAK": 0.97, "HSE06": 1.06}, {"member": "cell 8, site 142, O 108 (In3Ga)", "note": "Its form leaves a lasting rearrangement of the film. Its form is of a sort that usually isn't the lowest at this charge.", "r²SCAN": 1.88, "LAK": 1.8, "HSE06": 1.95}, {"member": "cell 8, site 85, O 164 (In2Ga)", "note": "Its form is of a sort that usually isn't the lowest at this charge.", "r²SCAN": 5.94, "LAK": 5.61, "HSE06": 6.15}, {"member": "cell 8, site 88, O 145 (In3)", "note": "Its form is of a sort that usually isn't the lowest at this charge.", "r²SCAN": 5.09, "LAK": 4.71, "HSE06": 5.36}], "agreement": {"margin": 0.02, "all methods": {"on_each_member's_sign": {"agree": 32, "disagree": 0}, "on_each_pair's_order": {"agree": 475, "disagree": 10, "too_close_to_tell": 11}}, "LAK against r²SCAN": {"on_each_member's_sign": {"agree": 32, "disagree": 0}, "on_each_pair's_order": {"agree": 481, "disagree": 7, "too_close_to_tell": 8}, "mean_difference": -0.234, "mean_absolute_difference_as_percent_of_the_mean_size": 6.4, "mean_absolute_difference_in_changes_between_members_as_percent_of_their_mean_size": 9.6}, "HSE06 against r²SCAN": {"on_each_member's_sign": {"agree": 32, "disagree": 0}, "on_each_pair's_order": {"agree": 484, "disagree": 3, "too_close_to_tell": 9}, "mean_difference": 0.156, "mean_absolute_difference_as_percent_of_the_mean_size": 4.3, "mean_absolute_difference_in_changes_between_members_as_percent_of_their_mean_size": 5.5}}}, {"quantity": "the size of ¹⁷O's C_Q at a hydroxyl's O at charge −1 (with two electrons trapped on metals), in MHz", "methods_and_checks": ["Plane-wave PAW DFT in VASP 6.6.1, with the potentials In_d, Ga_d_GW, Zn, O and H, at 450 eV, in a periodic amorphous cell of about 72 metal atoms, made self-consistent at the one k-point (¼, ¼, ¼). Each run begins with a rough one in PBEsol, which in a charged cell gives a BRMIX warning, as it starts from neutral atoms. Every run is a single point at a structure that r²SCAN relaxed in our DFT code, in a cell that a learned potential had quenched. A defect's structure is a minimum from a search about one site. It needn't be the lowest there, nor its charge the stable one. The cell has one defect for about 100 O, and a uniform background cancels any charge. Its O are matched to the perfect film's by the least movement, which also names any vacant site, and a distance from the defect is from the nearest of that site and its H. r²SCAN and LAK are meta-GGAs, and HSE06 is a screened hybrid. A quadrupole coupling, as NMR sees it, is C_Q = eQV_zz/h, where V_zz is the largest principal value in size of the electric field gradient at the nucleus, with the atoms at rest and no spin. η is that tensor's asymmetry, from 0 to 1, and near 1 the sign of C_Q means little. Q is 2.85783 for ²H, −25.58 for ¹⁷O, 772 for ¹¹⁵In, 107 for ⁷¹Ga and 122 for ⁶⁷Zn, in mb (Pyykkö, Mol. Phys. 116, 1328, 2018), the last good to 8%. The cores are frozen, so their polarisation is left out. The atoms described are any H, any hydroxyl's O, the nearest metal to any H on metal and, where electrons are trapped, the nearby metal or pair of metals whose spheres gain most s electrons in r²SCAN. Beside an H, those must also match the metals that hold the electrons in our DFT code. If that leaves no O or no metal, the most changed one is added, which is that within 4 Å whose 1s level the defect moves most, up or down. In, Ga and Zn count as bonded to O within 2.65, 2.35 and 2.5 Å, and to H within 2.45, 2.2 and 2.25, and H to O within 1.3. Against PySCF's r²SCAN with all electrons in 11 small molecules, the gradients at In, Ga and Zn were on average 10 to 12% too small with the usual potentials, and 2 to 4% with semicore ones, which free the next s and p shells. With either they were about 4% too small at O, and 3% too large at H. In four cells of amorphous InGaZnO₄, semicore potentials raised In's by 10%, Ga's by 9% and Zn's by 4%. No value here is corrected for that. In five defects' cells with the usual potentials, a cutoff of 600 eV or four k-points moved an element's in r²SCAN by under 1% on average. No larger cell was tried, and no second code has repeated a film. Against seven measured couplings of Zn, Ga and O in crystalline oxides and hydroxides, r²SCAN's median miss was 20%, which misses our bar of 15%, LAK's 20% and HSE06's 18%. r²SCAN's were 20 to 26% too small at three Ga, 43% at the one Zn, and up to 17% too large at three O. With semicore potentials, which we tried afterwards, its median miss was 18%. We found none at In or H, or in a film."], "members": [{"member": "cell 1, site 110, O 88 (Zn3)", "note": "Its form is shallow in r²SCAN, and may ionise in a larger cell. Its form leaves a lasting rearrangement of the film. Its form is of a sort that in HSE06 is almost never as stable as charge +1, except in Ga-rich films with no In.", "r²SCAN": 6.21, "LAK": 6.53, "HSE06": 6.22}, {"note": "Its form leaves a lasting rearrangement of the film. Its form is of a sort that in HSE06 is almost never as stable as charge +1, except in Ga-rich films with no In.", "r²SCAN": 6.73, "LAK": 6.97, "HSE06": 6.74}, {"member": "cell 1, site 145, O 91 (InGaZn)", "note": "Its form leaves a lasting rearrangement of the film. Its form is of a sort that in HSE06 is almost never as stable as charge +1, except in Ga-rich films with no In. Its form relaxes to another structure in HSE06.", "r²SCAN": 6.46, "LAK": 6.75, "HSE06": 6.44}, {"member": "cell 1, site 158, O 125 (In2)", "note": "Its form is of a sort that in HSE06 is almost never as stable as charge +1, except in Ga-rich films with no In.", "r²SCAN": 5.68, "LAK": 5.89, "HSE06": 5.84}, {"member": "cell 2, site 116, O 100 (InZn2)", "note": "Its form is of a sort that in HSE06 is almost never as stable as charge +1, except in Ga-rich films with no In.", "r²SCAN": 5.29, "LAK": 5.64, "HSE06": 5.38}, {"note": "Its form is shallow in r²SCAN, and may ionise in a larger cell. Its form is of a sort that in HSE06 is almost never as stable as charge +1, except in Ga-rich films with no In.", "r²SCAN": 4.79, "LAK": 5.0}, {"member": "cell 2, site 166, O 104 (InZn)", "note": "Its form leaves a lasting rearrangement of the film. Its form is of a sort that in HSE06 is almost never as stable as charge +1, except in Ga-rich films with no In.", "r²SCAN": 6.27, "LAK": 6.62, "HSE06": 6.27}, {"member": "cell 2, site 81, O 82 (InZn)", "note": "Its form is shallow in r²SCAN, and may ionise in a larger cell. Its form is of a sort that in HSE06 is almost never as stable as charge +1, except in Ga-rich films with no In.", "r²SCAN": 5.84, "LAK": 6.02, "HSE06": 6.03}, {"member": "cell 3, site 116, O 132 (Zn3)", "note": "Its form is shallow in r²SCAN, and may ionise in a larger cell. Its form leaves a lasting rearrangement of the film. Its form is of a sort that in HSE06 is almost never as stable as charge +1, except in Ga-rich films with no In.", "r²SCAN": 6.74, "LAK": 6.99, "HSE06": 6.82}, {"member": "cell 3, site 129, O 115 (GaZn)", "note": "Its form is shallow in r²SCAN, and may ionise in a larger cell. Its form leaves a lasting rearrangement of the film. Its form is of a sort that in HSE06 is almost never as stable as charge +1, except in Ga-rich films with no In.", "r²SCAN": 6.21, "LAK": 6.16, "HSE06": 6.3}, {"member": "cell 3, site 84, O 161 (GaZn)", "note": "Its form leaves a lasting rearrangement of the film. Its form is of a sort that in HSE06 is almost never as stable as charge +1, except in Ga-rich films with no In.", "r²SCAN": 6.58, "LAK": 6.45, "HSE06": 6.69}, {"member": "cell 3, site 93, O 93 (Zn2)", "note": "Its form is shallow in r²SCAN, and may ionise in a larger cell. Its form leaves a lasting rearrangement of the film. Its form is of a sort that in HSE06 is almost never as stable as charge +1, except in Ga-rich films with no In.", "r²SCAN": 3.75, "LAK": 3.9, "HSE06": 3.87}, {"member": "cell 4, site 114, O 104 (GaZn)", "note": "Its form leaves a lasting rearrangement of the film. Its form is of a sort that in HSE06 is almost never as stable as charge +1, except in Ga-rich films with no In.", "r²SCAN": 6.95, "LAK": 7.09, "HSE06": 6.99}, {"member": "cell 4, site 130, O 79 (InGa)", "note": "Its form is shallow in r²SCAN, and may ionise in a larger cell. Its form leaves a lasting rearrangement of the film. Its form is of a sort that in HSE06 is almost never as stable as charge +1, except in Ga-rich films with no In.", "r²SCAN": 6.4, "LAK": 6.58, "HSE06": 6.46}, {"member": "cell 4, site 141, O 106 (InGa)", "note": "Its form is shallow in r²SCAN, and may ionise in a larger cell. Its form leaves a lasting rearrangement of the film. Its form lies over another that a wider search found at its site. Its form is of a sort that in HSE06 is almost never as stable as charge +1, except in Ga-rich films with no In.", "r²SCAN": 6.06, "LAK": 5.93, "HSE06": 6.26}, {"member": "cell 4, site 86, O 167 (InGa)", "note": "Its form is of a sort that in HSE06 is almost never as stable as charge +1, except in Ga-rich films with no In.", "r²SCAN": 6.88, "LAK": 6.73, "HSE06": 7.02}, {"member": "cell 5, site 101, O 101 (InGa)", "note": "Its form leaves a lasting rearrangement of the film. Its form lies over another that a wider search found at its site. Its form is of a sort that in HSE06 is almost never as stable as charge +1, except in Ga-rich films with no In.", "r²SCAN": 5.95, "LAK": 5.8, "HSE06": 6.1}, {"member": "cell 5, site 152, O 152 (InGaZn)", "note": "Its form leaves a lasting rearrangement of the film. Its form lies over another that a wider search found at its site. Its form is of a sort that in HSE06 is almost never as stable as charge +1, except in Ga-rich films with no In.", "r²SCAN": 3.92, "LAK": 4.32, "HSE06": 3.94}, {"member": "cell 5, site 166, O 141 (InZn2)", "note": "Its form leaves a lasting rearrangement of the film. Its form is of a sort that in HSE06 is almost never as stable as charge +1, except in Ga-rich films with no In.", "r²SCAN": 4.64, "LAK": 4.93, "HSE06": 4.74}, {"member": "cell 5, site 99, O 93 (InGaZn)", "note": "Its form leaves a lasting rearrangement of the film. Its form is of a sort that in HSE06 is almost never as stable as charge +1, except in Ga-rich films with no In.", "LAK": 6.29, "HSE06": 5.97}, {"member": "cell 6, site 106, O 135 (In3)", "note": "Its form leaves a lasting rearrangement of the film. Its form is of a sort that in HSE06 is almost never as stable as charge +1, except in Ga-rich films with no In.", "r²SCAN": 6.07, "LAK": 6.43, "HSE06": 6.01}, {"member": "cell 6, site 156, O 73 (InZn)", "note": "Its form is of a sort that in HSE06 is almost never as stable as charge +1, except in Ga-rich films with no In.", "r²SCAN": 5.15, "LAK": 5.43, "HSE06": 5.18}, {"member": "cell 6, site 164, O 89 (In2Ga)", "note": "Its form leaves a lasting rearrangement of the film. Its form is of a sort that in HSE06 is almost never as stable as charge +1, except in Ga-rich films with no In.", "r²SCAN": 5.23, "LAK": 5.42, "HSE06": 5.34}, {"member": "cell 6, site 78, O 155 (Ga2)", "note": "Its form leaves a lasting rearrangement of the film. Its form lies over another that a wider search found at its site. Its form is of a sort that in HSE06 is almost never as stable as charge +1, except in Ga-rich films with no In.", "r²SCAN": 7.18, "LAK": 7.06, "HSE06": 7.38}, {"member": "cell 7, site 120, O 131 (In2)", "note": "Its form is shallow in r²SCAN, and may ionise in a larger cell. Its form is of a sort that in HSE06 is almost never as stable as charge +1, except in Ga-rich films with no In.", "r²SCAN": 6.42, "LAK": 6.78, "HSE06": 6.39}, {"member": "cell 7, site 136, O 131 (In3)", "note": "Its form is of a sort that in HSE06 is almost never as stable as charge +1, except in Ga-rich films with no In.", "r²SCAN": 4.95, "LAK": 5.3, "HSE06": 4.96}, {"note": "Its form is shallow in r²SCAN, and may ionise in a larger cell. Its form is of a sort that in HSE06 is almost never as stable as charge +1, except in Ga-rich films with no In."}, {"member": "cell 7, site 152, O 158 (Zn2)", "note": "Its form is of a sort that in HSE06 is almost never as stable as charge +1, except in Ga-rich films with no In.", "r²SCAN": 6.17, "LAK": 6.36, "HSE06": 6.29}, {"member": "cell 8, site 127, O 127 (In3)", "note": "Its form leaves a lasting rearrangement of the film. Its form is of a sort that in HSE06 is almost never as stable as charge +1, except in Ga-rich films with no In. Its form relaxes to another structure in HSE06.", "r²SCAN": 5.0, "LAK": 5.25, "HSE06": 5.01}, {"note": "Its form leaves a lasting rearrangement of the film. Its form is of a sort that in HSE06 is almost never as stable as charge +1, except in Ga-rich films with no In.", "r²SCAN": 7.08, "LAK": 6.87, "HSE06": 7.24}, {"member": "cell 8, site 85, O 154 (GaZn)", "note": "Its form is of a sort that in HSE06 is almost never as stable as charge +1, except in Ga-rich films with no In.", "r²SCAN": 6.49, "LAK": 6.33, "HSE06": 6.6}, {"member": "cell 8, site 88, O 122 (In2)", "note": "Its form leaves a lasting rearrangement of the film. Its form is of a sort that in HSE06 is almost never as stable as charge +1, except in Ga-rich films with no In.", "r²SCAN": 5.49, "LAK": 5.79, "HSE06": 5.47}]}, {"quantity": "the size of ¹⁷O's C_Q at a hydroxyl's O at charge +1, in MHz", "methods_and_checks": ["Plane-wave PAW DFT in VASP 6.6.1, with the potentials In_d, Ga_d_GW, Zn, O and H, at 450 eV, in a periodic amorphous cell of about 72 metal atoms, made self-consistent at the one k-point (¼, ¼, ¼). Each run begins with a rough one in PBEsol, which in a charged cell gives a BRMIX warning, as it starts from neutral atoms. Every run is a single point at a structure that r²SCAN relaxed in our DFT code, in a cell that a learned potential had quenched. A defect's structure is a minimum from a search about one site. It needn't be the lowest there, nor its charge the stable one. The cell has one defect for about 100 O, and a uniform background cancels any charge. Its O are matched to the perfect film's by the least movement, which also names any vacant site, and a distance from the defect is from the nearest of that site and its H. r²SCAN and LAK are meta-GGAs, and HSE06 is a screened hybrid. A quadrupole coupling, as NMR sees it, is C_Q = eQV_zz/h, where V_zz is the largest principal value in size of the electric field gradient at the nucleus, with the atoms at rest and no spin. η is that tensor's asymmetry, from 0 to 1, and near 1 the sign of C_Q means little. Q is 2.85783 for ²H, −25.58 for ¹⁷O, 772 for ¹¹⁵In, 107 for ⁷¹Ga and 122 for ⁶⁷Zn, in mb (Pyykkö, Mol. Phys. 116, 1328, 2018), the last good to 8%. The cores are frozen, so their polarisation is left out. The atoms described are any H, any hydroxyl's O, the nearest metal to any H on metal and, where electrons are trapped, the nearby metal or pair of metals whose spheres gain most s electrons in r²SCAN. Beside an H, those must also match the metals that hold the electrons in our DFT code. If that leaves no O or no metal, the most changed one is added, which is that within 4 Å whose 1s level the defect moves most, up or down. In, Ga and Zn count as bonded to O within 2.65, 2.35 and 2.5 Å, and to H within 2.45, 2.2 and 2.25, and H to O within 1.3. Against PySCF's r²SCAN with all electrons in 11 small molecules, the gradients at In, Ga and Zn were on average 10 to 12% too small with the usual potentials, and 2 to 4% with semicore ones, which free the next s and p shells. With either they were about 4% too small at O, and 3% too large at H. In four cells of amorphous InGaZnO₄, semicore potentials raised In's by 10%, Ga's by 9% and Zn's by 4%. No value here is corrected for that. In five defects' cells with the usual potentials, a cutoff of 600 eV or four k-points moved an element's in r²SCAN by under 1% on average. No larger cell was tried, and no second code has repeated a film. Against seven measured couplings of Zn, Ga and O in crystalline oxides and hydroxides, r²SCAN's median miss was 20%, which misses our bar of 15%, LAK's 20% and HSE06's 18%. r²SCAN's were 20 to 26% too small at three Ga, 43% at the one Zn, and up to 17% too large at three O. With semicore potentials, which we tried afterwards, its median miss was 18%. We found none at In or H, or in a film."], "members": [{"member": "cell 1, site 110, O 89 (GaZn2)", "r²SCAN": 6.25, "LAK": 6.55, "HSE06": 6.26}, {"member": "cell 1, site 111, O 111 (InGa)", "r²SCAN": 5.82, "LAK": 6.0, "HSE06": 5.85}, {"member": "cell 1, site 145, O 145 (In2Ga)", "note": "Its form leaves a lasting rearrangement of the film.", "r²SCAN": 6.91, "LAK": 7.11, "HSE06": 6.9}, {"member": "cell 1, site 158, O 157 (In2)", "r²SCAN": 6.31, "LAK": 6.45, "HSE06": 6.33}, {"member": "cell 2, site 116, O 148 (Ga2Zn)", "r²SCAN": 6.29, "LAK": 6.55, "HSE06": 6.29}, {"HSE06": 6.0}, {"member": "cell 2, site 166, O 121 (InGa)", "r²SCAN": 7.29, "LAK": 7.03, "HSE06": 7.48}, {"member": "cell 2, site 81, O 81 (In2)", "r²SCAN": 6.15, "LAK": 6.01, "HSE06": 6.29}, {"member": "cell 3, site 116, O 116 (GaZn2)", "note": "Its form leaves a lasting rearrangement of the film.", "r²SCAN": 6.45, "LAK": 6.68, "HSE06": 6.46}, {"member": "cell 3, site 129, O 133 (In2Zn)", "note": "Its form leaves a lasting rearrangement of the film.", "r²SCAN": 4.64, "LAK": 4.95, "HSE06": 4.63}, {"member": "cell 3, site 84, O 107 (Ga2)", "note": "Its form leaves a lasting rearrangement of the film.", "r²SCAN": 6.92, "LAK": 6.64, "HSE06": 7.09}, {"member": "cell 3, site 93, O 93 (Zn2)", "note": "Its form leaves a lasting rearrangement of the film.", "r²SCAN": 4.97, "LAK": 4.81, "HSE06": 5.1}, {"member": "cell 4, site 114, O 148 (InGaZn)", "note": "Its form leaves a lasting rearrangement of the film. Its form relaxes to another structure in HSE06.", "r²SCAN": 4.53, "LAK": 4.55, "HSE06": 4.64}, {"member": "cell 4, site 130, O 130 (InGaZn)", "note": "Its form lies over another that a wider search found at its site.", "r²SCAN": 5.11, "LAK": 5.31, "HSE06": 5.18}, {"member": "cell 4, site 130, from a later search, O 76 (In2)", "LAK": 6.95, "HSE06": 6.68}, {"member": "cell 4, site 141, O 142 (In3)", "r²SCAN": 4.06, "LAK": 4.33, "HSE06": 4.09}, {"member": "cell 4, site 86, O 95 (Ga2Zn)", "r²SCAN": 6.04, "LAK": 6.39, "HSE06": 6.01}, {"member": "cell 5, site 101, O 112 (GaZn2)", "note": "Its form lies over another that a wider search found at its site.", "r²SCAN": 6.23, "LAK": 6.53, "HSE06": 6.22}, {"member": "cell 5, site 101, from a later search, O 112 (GaZn2)", "r²SCAN": 5.22, "LAK": 5.51, "HSE06": 5.22}, {"member": "cell 5, site 152, O 140 (In2Zn)", "note": "Its form leaves a lasting rearrangement of the film.", "r²SCAN": 6.55, "LAK": 6.82, "HSE06": 6.55}, {"member": "cell 5, site 166, O 141 (InZn)", "note": "Its form lies over another that a wider search found at its site.", "r²SCAN": 6.29, "LAK": 6.5, "HSE06": 6.33}, {"member": "cell 5, site 166, from a later search, O 97 (GaZn2)", "r²SCAN": 6.65, "LAK": 6.9, "HSE06": 6.72}, {"member": "cell 5, site 99, O 85 (In3)", "r²SCAN": 7.44, "LAK": 7.7, "HSE06": 7.42}, {"member": "cell 6, site 106, O 106 (In2)", "note": "Its form leaves a lasting rearrangement of the film. Its form lies over another that a wider search found at its site.", "r²SCAN": 6.02, "LAK": 5.6, "HSE06": 6.28}, {"member": "cell 6, site 106, from a later search, O 98 (In2)", "note": "Its form leaves a lasting rearrangement of the film.", "r²SCAN": 6.87, "LAK": 7.08, "HSE06": 6.91}, {"member": "cell 6, site 156, O 156 (In2Zn)", "note": "Its form leaves a lasting rearrangement of the film.", "r²SCAN": 6.07, "LAK": 6.42, "HSE06": 6.06}, {"r²SCAN": 3.21, "LAK": 3.49, "HSE06": 3.24}, {"member": "cell 6, site 78, O 86 (InGa)", "r²SCAN": 6.46, "LAK": 6.2, "HSE06": 6.63}, {"member": "cell 7, site 120, O 150 (InZn2)", "r²SCAN": 5.0, "LAK": 5.36, "HSE06": 5.0}, {"member": "cell 7, site 136, O 128 (InGa)", "r²SCAN": 7.02, "LAK": 6.81, "HSE06": 7.16}, {"member": "cell 7, site 152, O 145 (In2)", "r²SCAN": 6.6, "LAK": 6.86, "HSE06": 6.57}, {"member": "cell 8, site 127, O 82 (In3)", "note": "Its form leaves a lasting rearrangement of the film.", "r²SCAN": 4.88, "LAK": 5.25, "HSE06": 4.83}, {"member": "cell 8, site 142, O 97 (InZn2)", "r²SCAN": 6.77, "LAK": 7.05, "HSE06": 6.75}, {"member": "cell 8, site 85, O 85 (In2Zn)", "note": "Its form lies over another that a wider search found at its site.", "r²SCAN": 5.54, "LAK": 5.87, "HSE06": 5.51}, {"member": "cell 8, site 85, from a later search, O 154 (GaZn)", "r²SCAN": 6.53, "LAK": 6.37, "HSE06": 6.63}, {"member": "cell 8, site 88, O 86 (GaZn2)", "r²SCAN": 5.34, "LAK": 5.58, "HSE06": 5.39}]}, {"quantity": "the size of ⁶⁷Zn's C_Q at the most changed metal within 4 Å at charge +1, in MHz", "methods_and_checks": ["Plane-wave PAW DFT in VASP 6.6.1, with the potentials In_d, Ga_d_GW, Zn, O and H, at 450 eV, in a periodic amorphous cell of about 72 metal atoms, made self-consistent at the one k-point (¼, ¼, ¼). Each run begins with a rough one in PBEsol, which in a charged cell gives a BRMIX warning, as it starts from neutral atoms. Every run is a single point at a structure that r²SCAN relaxed in our DFT code, in a cell that a learned potential had quenched. A defect's structure is a minimum from a search about one site. It needn't be the lowest there, nor its charge the stable one. The cell has one defect for about 100 O, and a uniform background cancels any charge. Its O are matched to the perfect film's by the least movement, which also names any vacant site, and a distance from the defect is from the nearest of that site and its H. r²SCAN and LAK are meta-GGAs, and HSE06 is a screened hybrid. A quadrupole coupling, as NMR sees it, is C_Q = eQV_zz/h, where V_zz is the largest principal value in size of the electric field gradient at the nucleus, with the atoms at rest and no spin. η is that tensor's asymmetry, from 0 to 1, and near 1 the sign of C_Q means little. Q is 2.85783 for ²H, −25.58 for ¹⁷O, 772 for ¹¹⁵In, 107 for ⁷¹Ga and 122 for ⁶⁷Zn, in mb (Pyykkö, Mol. Phys. 116, 1328, 2018), the last good to 8%. The cores are frozen, so their polarisation is left out. The atoms described are any H, any hydroxyl's O, the nearest metal to any H on metal and, where electrons are trapped, the nearby metal or pair of metals whose spheres gain most s electrons in r²SCAN. Beside an H, those must also match the metals that hold the electrons in our DFT code. If that leaves no O or no metal, the most changed one is added, which is that within 4 Å whose 1s level the defect moves most, up or down. In, Ga and Zn count as bonded to O within 2.65, 2.35 and 2.5 Å, and to H within 2.45, 2.2 and 2.25, and H to O within 1.3. Against PySCF's r²SCAN with all electrons in 11 small molecules, the gradients at In, Ga and Zn were on average 10 to 12% too small with the usual potentials, and 2 to 4% with semicore ones, which free the next s and p shells. With either they were about 4% too small at O, and 3% too large at H. In four cells of amorphous InGaZnO₄, semicore potentials raised In's by 10%, Ga's by 9% and Zn's by 4%. No value here is corrected for that. In five defects' cells with the usual potentials, a cutoff of 600 eV or four k-points moved an element's in r²SCAN by under 1% on average. No larger cell was tried, and no second code has repeated a film. Against seven measured couplings of Zn, Ga and O in crystalline oxides and hydroxides, r²SCAN's median miss was 20%, which misses our bar of 15%, LAK's 20% and HSE06's 18%. r²SCAN's were 20 to 26% too small at three Ga, 43% at the one Zn, and up to 17% too large at three O. With semicore potentials, which we tried afterwards, its median miss was 18%. We found none at In or H, or in a film."], "members": [{"member": "cell 1, site 110, Zn 49 (4 O)", "r²SCAN": 25.2, "LAK": 25.6, "HSE06": 25.4}, {"member": "cell 3, site 93, Zn 59 (4 O)", "note": "Its form leaves a lasting rearrangement of the film.", "r²SCAN": 10.7, "LAK": 10.9, "HSE06": 10.9}, {"member": "cell 4, site 114, Zn 66 (4 O)", "note": "Its form leaves a lasting rearrangement of the film. Its form relaxes to another structure in HSE06.", "r²SCAN": 26.0, "LAK": 26.8, "HSE06": 26.7}, {"member": "cell 5, site 101, Zn 62 (4 O)", "note": "Its form lies over another that a wider search found at its site.", "r²SCAN": 34.8, "LAK": 34.9, "HSE06": 36.9}, {"member": "cell 5, site 101, from a later search, Zn 62 (4 O)", "r²SCAN": 35.6, "LAK": 35.8, "HSE06": 37.5}, {"member": "cell 5, site 166, Zn 69 (4 O)", "note": "Its form lies over another that a wider search found at its site.", "r²SCAN": 33.5, "HSE06": 33.9}, {"member": "cell 6, site 156, Zn 58 (4 O)", "note": "Its form leaves a lasting rearrangement of the film.", "r²SCAN": 24.5, "LAK": 24.9, "HSE06": 25.1}, {"member": "cell 7, site 120, Zn 52 (5 O)", "r²SCAN": 14.3, "LAK": 14.5, "HSE06": 14.8}, {"member": "cell 7, site 136, Zn 66 (3 O)", "r²SCAN": 55.6, "LAK": 56.7, "HSE06": 56.2}, {"member": "cell 8, site 142, Zn 58 (4 O)", "r²SCAN": 18.6, "LAK": 18.8, "HSE06": 19.5}, {"member": "cell 8, site 85, Zn 57 (4 O)", "note": "Its form lies over another that a wider search found at its site.", "r²SCAN": 32.4, "LAK": 33.2, "HSE06": 33.1}, {"member": "cell 8, site 85, from a later search, Zn 57 (4 O)", "r²SCAN": 21.1, "LAK": 21.3, "HSE06": 21.6}]}, {"quantity": "the size of ⁷¹Ga's C_Q at the most changed metal within 4 Å at charge +1, in MHz", "methods_and_checks": ["Plane-wave PAW DFT in VASP 6.6.1, with the potentials In_d, Ga_d_GW, Zn, O and H, at 450 eV, in a periodic amorphous cell of about 72 metal atoms, made self-consistent at the one k-point (¼, ¼, ¼). Each run begins with a rough one in PBEsol, which in a charged cell gives a BRMIX warning, as it starts from neutral atoms. Every run is a single point at a structure that r²SCAN relaxed in our DFT code, in a cell that a learned potential had quenched. A defect's structure is a minimum from a search about one site. It needn't be the lowest there, nor its charge the stable one. The cell has one defect for about 100 O, and a uniform background cancels any charge. Its O are matched to the perfect film's by the least movement, which also names any vacant site, and a distance from the defect is from the nearest of that site and its H. r²SCAN and LAK are meta-GGAs, and HSE06 is a screened hybrid. A quadrupole coupling, as NMR sees it, is C_Q = eQV_zz/h, where V_zz is the largest principal value in size of the electric field gradient at the nucleus, with the atoms at rest and no spin. η is that tensor's asymmetry, from 0 to 1, and near 1 the sign of C_Q means little. Q is 2.85783 for ²H, −25.58 for ¹⁷O, 772 for ¹¹⁵In, 107 for ⁷¹Ga and 122 for ⁶⁷Zn, in mb (Pyykkö, Mol. Phys. 116, 1328, 2018), the last good to 8%. The cores are frozen, so their polarisation is left out. The atoms described are any H, any hydroxyl's O, the nearest metal to any H on metal and, where electrons are trapped, the nearby metal or pair of metals whose spheres gain most s electrons in r²SCAN. Beside an H, those must also match the metals that hold the electrons in our DFT code. If that leaves no O or no metal, the most changed one is added, which is that within 4 Å whose 1s level the defect moves most, up or down. In, Ga and Zn count as bonded to O within 2.65, 2.35 and 2.5 Å, and to H within 2.45, 2.2 and 2.25, and H to O within 1.3. Against PySCF's r²SCAN with all electrons in 11 small molecules, the gradients at In, Ga and Zn were on average 10 to 12% too small with the usual potentials, and 2 to 4% with semicore ones, which free the next s and p shells. With either they were about 4% too small at O, and 3% too large at H. In four cells of amorphous InGaZnO₄, semicore potentials raised In's by 10%, Ga's by 9% and Zn's by 4%. No value here is corrected for that. In five defects' cells with the usual potentials, a cutoff of 600 eV or four k-points moved an element's in r²SCAN by under 1% on average. No larger cell was tried, and no second code has repeated a film. Against seven measured couplings of Zn, Ga and O in crystalline oxides and hydroxides, r²SCAN's median miss was 20%, which misses our bar of 15%, LAK's 20% and HSE06's 18%. r²SCAN's were 20 to 26% too small at three Ga, 43% at the one Zn, and up to 17% too large at three O. With semicore potentials, which we tried afterwards, its median miss was 18%. We found none at In or H, or in a film."], "members": [{"member": "cell 1, site 111, Ga 35 (4 O)", "r²SCAN": 16.4, "LAK": 16.5, "HSE06": 17.2}, {"member": "cell 1, site 145, Ga 44 (4 O)", "note": "Its form leaves a lasting rearrangement of the film.", "HSE06": 23.0}, {"member": "cell 2, site 116, Ga 44 (5 O)", "r²SCAN": 21.1, "LAK": 21.2, "HSE06": 22.0}, {"member": "cell 2, site 166, Ga 43 (4 O)", "r²SCAN": 8.9, "LAK": 8.9, "HSE06": 9.2}, {"member": "cell 3, site 116, Ga 45 (4 O)", "note": "Its form leaves a lasting rearrangement of the film.", "r²SCAN": 22.5, "HSE06": 23.4}, {"member": "cell 4, site 130, Ga 30 (4 O)", "note": "Its form lies over another that a wider search found at its site.", "r²SCAN": 19.3, "LAK": 19.5, "HSE06": 20.1}, {"member": "cell 4, site 86, Ga 45 (5 O)", "r²SCAN": 29.0, "LAK": 29.3, "HSE06": 30.0}, {"member": "cell 5, site 166, from a later search, Ga 36 (5 O)", "r²SCAN": 14.3, "LAK": 14.5, "HSE06": 14.8}, {"member": "cell 6, site 106, from a later search, Ga 36 (4 O)", "note": "Its form leaves a lasting rearrangement of the film.", "r²SCAN": 13.5, "LAK": 13.4, "HSE06": 13.9}, {"member": "cell 6, site 78, Ga 26 (4 O)", "r²SCAN": 16.9, "LAK": 16.8, "HSE06": 17.4}, {"member": "cell 8, site 88, Ga 47 (4 O)", "r²SCAN": 19.0, "LAK": 19.0, "HSE06": 19.5}]}, {"quantity": "the size of ⁷¹Ga's C_Q at the nearest metal to an H on metal at charge −1, in MHz", "methods_and_checks": ["Plane-wave PAW DFT in VASP 6.6.1, with the potentials In_d, Ga_d_GW, Zn, O and H, at 450 eV, in a periodic amorphous cell of about 72 metal atoms, made self-consistent at the one k-point (¼, ¼, ¼). Each run begins with a rough one in PBEsol, which in a charged cell gives a BRMIX warning, as it starts from neutral atoms. Every run is a single point at a structure that r²SCAN relaxed in our DFT code, in a cell that a learned potential had quenched. A defect's structure is a minimum from a search about one site. It needn't be the lowest there, nor its charge the stable one. The cell has one defect for about 100 O, and a uniform background cancels any charge. Its O are matched to the perfect film's by the least movement, which also names any vacant site, and a distance from the defect is from the nearest of that site and its H. r²SCAN and LAK are meta-GGAs, and HSE06 is a screened hybrid. A quadrupole coupling, as NMR sees it, is C_Q = eQV_zz/h, where V_zz is the largest principal value in size of the electric field gradient at the nucleus, with the atoms at rest and no spin. η is that tensor's asymmetry, from 0 to 1, and near 1 the sign of C_Q means little. Q is 2.85783 for ²H, −25.58 for ¹⁷O, 772 for ¹¹⁵In, 107 for ⁷¹Ga and 122 for ⁶⁷Zn, in mb (Pyykkö, Mol. Phys. 116, 1328, 2018), the last good to 8%. The cores are frozen, so their polarisation is left out. The atoms described are any H, any hydroxyl's O, the nearest metal to any H on metal and, where electrons are trapped, the nearby metal or pair of metals whose spheres gain most s electrons in r²SCAN. Beside an H, those must also match the metals that hold the electrons in our DFT code. If that leaves no O or no metal, the most changed one is added, which is that within 4 Å whose 1s level the defect moves most, up or down. In, Ga and Zn count as bonded to O within 2.65, 2.35 and 2.5 Å, and to H within 2.45, 2.2 and 2.25, and H to O within 1.3. Against PySCF's r²SCAN with all electrons in 11 small molecules, the gradients at In, Ga and Zn were on average 10 to 12% too small with the usual potentials, and 2 to 4% with semicore ones, which free the next s and p shells. With either they were about 4% too small at O, and 3% too large at H. In four cells of amorphous InGaZnO₄, semicore potentials raised In's by 10%, Ga's by 9% and Zn's by 4%. No value here is corrected for that. In five defects' cells with the usual potentials, a cutoff of 600 eV or four k-points moved an element's in r²SCAN by under 1% on average. No larger cell was tried, and no second code has repeated a film. Against seven measured couplings of Zn, Ga and O in crystalline oxides and hydroxides, r²SCAN's median miss was 20%, which misses our bar of 15%, LAK's 20% and HSE06's 18%. r²SCAN's were 20 to 26% too small at three Ga, 43% at the one Zn, and up to 17% too large at three O. With semicore potentials, which we tried afterwards, its median miss was 18%. We found none at In or H, or in a film."], "members": [{"member": "cell 1, site 111, Ga 39 (4 O and 1 H)", "note": "Its form leaves a lasting rearrangement of the film. Its form is of a sort that usually isn't the lowest at this charge.", "r²SCAN": 12.6, "LAK": 12.6, "HSE06": 13.0}, {"member": "cell 2, site 166, Ga 46 (4 O and 1 H)", "note": "Its form is of a sort that usually isn't the lowest at this charge.", "r²SCAN": 21.9, "LAK": 22.1, "HSE06": 22.8}, {"member": "cell 4, site 130, Ga 39 (3 O and 1 H)", "note": "Its form is of a sort that usually isn't the lowest at this charge.", "r²SCAN": 24.6, "LAK": 25.0, "HSE06": 25.5}, {"member": "cell 5, site 101, Ga 41 (3 O and 1 H)", "note": "Its form leaves a lasting rearrangement of the film. Its form lies over another that a wider search found at its site. Its form is of a sort that usually isn't the lowest at this charge.", "HSE06": 34.8}, {"member": "cell 5, site 101, from a later search, Ga 41 (3 O and 1 H)", "note": "Its form leaves a lasting rearrangement of the film. Its form is of a sort that usually isn't the lowest at this charge.", "r²SCAN": 32.9, "LAK": 32.9, "HSE06": 33.7}, {"member": "cell 5, site 99, Ga 29 (4 O and 1 H)", "note": "Its form is of a sort that usually isn't the lowest at this charge.", "r²SCAN": 17.4, "LAK": 17.4, "HSE06": 18.1}, {"member": "cell 6, site 78, Ga 31 (3 O and 1 H)", "note": "Its form leaves a lasting rearrangement of the film. Its form is of a sort that usually isn't the lowest at this charge.", "r²SCAN": 29.3, "LAK": 29.5, "HSE06": 30.1}, {"member": "cell 8, site 142, Ga 46 (4 O and 1 H)", "note": "Its form leaves a lasting rearrangement of the film. Its form is of a sort that usually isn't the lowest at this charge.", "r²SCAN": 7.6, "LAK": 7.5, "HSE06": 7.9}]}, {"quantity": "the size of ¹¹⁵In's C_Q at the most changed metal within 4 Å at charge +1, in MHz", "methods_and_checks": ["Plane-wave PAW DFT in VASP 6.6.1, with the potentials In_d, Ga_d_GW, Zn, O and H, at 450 eV, in a periodic amorphous cell of about 72 metal atoms, made self-consistent at the one k-point (¼, ¼, ¼). Each run begins with a rough one in PBEsol, which in a charged cell gives a BRMIX warning, as it starts from neutral atoms. Every run is a single point at a structure that r²SCAN relaxed in our DFT code, in a cell that a learned potential had quenched. A defect's structure is a minimum from a search about one site. It needn't be the lowest there, nor its charge the stable one. The cell has one defect for about 100 O, and a uniform background cancels any charge. Its O are matched to the perfect film's by the least movement, which also names any vacant site, and a distance from the defect is from the nearest of that site and its H. r²SCAN and LAK are meta-GGAs, and HSE06 is a screened hybrid. A quadrupole coupling, as NMR sees it, is C_Q = eQV_zz/h, where V_zz is the largest principal value in size of the electric field gradient at the nucleus, with the atoms at rest and no spin. η is that tensor's asymmetry, from 0 to 1, and near 1 the sign of C_Q means little. Q is 2.85783 for ²H, −25.58 for ¹⁷O, 772 for ¹¹⁵In, 107 for ⁷¹Ga and 122 for ⁶⁷Zn, in mb (Pyykkö, Mol. Phys. 116, 1328, 2018), the last good to 8%. The cores are frozen, so their polarisation is left out. The atoms described are any H, any hydroxyl's O, the nearest metal to any H on metal and, where electrons are trapped, the nearby metal or pair of metals whose spheres gain most s electrons in r²SCAN. Beside an H, those must also match the metals that hold the electrons in our DFT code. If that leaves no O or no metal, the most changed one is added, which is that within 4 Å whose 1s level the defect moves most, up or down. In, Ga and Zn count as bonded to O within 2.65, 2.35 and 2.5 Å, and to H within 2.45, 2.2 and 2.25, and H to O within 1.3. Against PySCF's r²SCAN with all electrons in 11 small molecules, the gradients at In, Ga and Zn were on average 10 to 12% too small with the usual potentials, and 2 to 4% with semicore ones, which free the next s and p shells. With either they were about 4% too small at O, and 3% too large at H. In four cells of amorphous InGaZnO₄, semicore potentials raised In's by 10%, Ga's by 9% and Zn's by 4%. No value here is corrected for that. In five defects' cells with the usual potentials, a cutoff of 600 eV or four k-points moved an element's in r²SCAN by under 1% on average. No larger cell was tried, and no second code has repeated a film. Against seven measured couplings of Zn, Ga and O in crystalline oxides and hydroxides, r²SCAN's median miss was 20%, which misses our bar of 15%, LAK's 20% and HSE06's 18%. r²SCAN's were 20 to 26% too small at three Ga, 43% at the one Zn, and up to 17% too large at three O. With semicore potentials, which we tried afterwards, its median miss was 18%. We found none at In or H, or in a film."], "members": [{"member": "cell 1, site 158, In 11 (6 O)", "r²SCAN": 163.0, "LAK": 159.0}, {"member": "cell 2, site 81, In 15 (5 O)", "r²SCAN": 275.0, "LAK": 271.0, "HSE06": 289.0}, {"member": "cell 3, site 129, In 10 (5 O)", "note": "Its form leaves a lasting rearrangement of the film.", "r²SCAN": 328.0, "LAK": 326.0, "HSE06": 346.0}, {"member": "cell 3, site 84, In 2 (5 O)", "note": "Its form leaves a lasting rearrangement of the film.", "r²SCAN": 305.0, "LAK": 302.0, "HSE06": 323.0}, {"member": "cell 4, site 130, from a later search, In 15 (5 O)", "r²SCAN": 203.0, "LAK": 200.0, "HSE06": 211.0}, {"member": "cell 4, site 141, In 11 (5 O)", "r²SCAN": 244.0, "LAK": 241.0, "HSE06": 258.0}, {"member": "cell 5, site 152, In 5 (6 O)", "note": "Its form leaves a lasting rearrangement of the film.", "r²SCAN": 244.0, "LAK": 242.0, "HSE06": 259.0}, {"member": "cell 5, site 99, In 5 (6 O)", "r²SCAN": 199.0, "LAK": 197.0, "HSE06": 210.0}, {"member": "cell 6, site 106, In 9 (6 O)", "note": "Its form leaves a lasting rearrangement of the film. Its form lies over another that a wider search found at its site.", "r²SCAN": 276.0, "LAK": 273.0, "HSE06": 288.0}, {"member": "cell 6, site 164, In 17 (5 O)", "r²SCAN": 261.0, "LAK": 257.0, "HSE06": 280.0}, {"member": "cell 7, site 152, In 10 (5 O)", "r²SCAN": 221.0, "LAK": 218.0, "HSE06": 233.0}, {"member": "cell 8, site 127, In 10 (5 O)", "note": "Its form leaves a lasting rearrangement of the film.", "r²SCAN": 274.0, "LAK": 268.0, "HSE06": 288.0}]}, {"quantity": "the size of ⁶⁷Zn's C_Q at the nearest metal to an H on metal at charge −1, in MHz", "methods_and_checks": ["Plane-wave PAW DFT in VASP 6.6.1, with the potentials In_d, Ga_d_GW, Zn, O and H, at 450 eV, in a periodic amorphous cell of about 72 metal atoms, made self-consistent at the one k-point (¼, ¼, ¼). Each run begins with a rough one in PBEsol, which in a charged cell gives a BRMIX warning, as it starts from neutral atoms. Every run is a single point at a structure that r²SCAN relaxed in our DFT code, in a cell that a learned potential had quenched. A defect's structure is a minimum from a search about one site. It needn't be the lowest there, nor its charge the stable one. The cell has one defect for about 100 O, and a uniform background cancels any charge. Its O are matched to the perfect film's by the least movement, which also names any vacant site, and a distance from the defect is from the nearest of that site and its H. r²SCAN and LAK are meta-GGAs, and HSE06 is a screened hybrid. A quadrupole coupling, as NMR sees it, is C_Q = eQV_zz/h, where V_zz is the largest principal value in size of the electric field gradient at the nucleus, with the atoms at rest and no spin. η is that tensor's asymmetry, from 0 to 1, and near 1 the sign of C_Q means little. Q is 2.85783 for ²H, −25.58 for ¹⁷O, 772 for ¹¹⁵In, 107 for ⁷¹Ga and 122 for ⁶⁷Zn, in mb (Pyykkö, Mol. Phys. 116, 1328, 2018), the last good to 8%. The cores are frozen, so their polarisation is left out. The atoms described are any H, any hydroxyl's O, the nearest metal to any H on metal and, where electrons are trapped, the nearby metal or pair of metals whose spheres gain most s electrons in r²SCAN. Beside an H, those must also match the metals that hold the electrons in our DFT code. If that leaves no O or no metal, the most changed one is added, which is that within 4 Å whose 1s level the defect moves most, up or down. In, Ga and Zn count as bonded to O within 2.65, 2.35 and 2.5 Å, and to H within 2.45, 2.2 and 2.25, and H to O within 1.3. Against PySCF's r²SCAN with all electrons in 11 small molecules, the gradients at In, Ga and Zn were on average 10 to 12% too small with the usual potentials, and 2 to 4% with semicore ones, which free the next s and p shells. With either they were about 4% too small at O, and 3% too large at H. In four cells of amorphous InGaZnO₄, semicore potentials raised In's by 10%, Ga's by 9% and Zn's by 4%. No value here is corrected for that. In five defects' cells with the usual potentials, a cutoff of 600 eV or four k-points moved an element's in r²SCAN by under 1% on average. No larger cell was tried, and no second code has repeated a film. Against seven measured couplings of Zn, Ga and O in crystalline oxides and hydroxides, r²SCAN's median miss was 20%, which misses our bar of 15%, LAK's 20% and HSE06's 18%. r²SCAN's were 20 to 26% too small at three Ga, 43% at the one Zn, and up to 17% too large at three O. With semicore potentials, which we tried afterwards, its median miss was 18%. We found none at In or H, or in a film."], "members": [{"member": "cell 1, site 158, Zn 61 (4 O and 1 H)", "note": "Its form is of a sort that usually isn't the lowest at this charge.", "r²SCAN": 19.0, "LAK": 19.6, "HSE06": 19.4}, {"member": "cell 2, site 116, Zn 64 (3 O and 1 H)", "note": "Its form is of a sort that usually isn't the lowest at this charge.", "r²SCAN": 37.4, "LAK": 38.0, "HSE06": 38.5}, {"note": "Its form is of a sort that usually isn't the lowest at this charge.", "r²SCAN": 14.1, "LAK": 14.7, "HSE06": 15.1}, {"member": "cell 2, site 81, Zn 62 (3 O and 1 H)", "note": "Its form is of a sort that usually isn't the lowest at this charge.", "r²SCAN": 31.1, "LAK": 31.0, "HSE06": 32.3}, {"member": "cell 3, site 116, Zn 55 (3 O and 1 H)", "note": "Its form is of a sort that usually isn't the lowest at this charge.", "r²SCAN": 10.8, "LAK": 10.8, "HSE06": 11.1}, {"member": "cell 3, site 129, Zn 58 (4 O and 1 H)", "note": "Its form is of a sort that usually isn't the lowest at this charge.", "r²SCAN": 22.8, "LAK": 23.3, "HSE06": 23.8}, {"member": "cell 3, site 93, Zn 62 (4 O and 1 H)", "note": "Its form is of a sort that usually isn't the lowest at this charge.", "r²SCAN": 25.2, "LAK": 25.7, "HSE06": 26.6}, {"member": "cell 4, site 114, Zn 57 (4 O and 1 H)", "note": "Its form is of a sort that usually isn't the lowest at this charge.", "r²SCAN": 14.9, "LAK": 15.5, "HSE06": 15.4}, {"member": "cell 4, site 141, Zn 48 (3 O and 1 H)", "note": "Its form leaves a lasting rearrangement of the film. Its form is of a sort that usually isn't the lowest at this charge.", "r²SCAN": 14.5, "LAK": 14.6, "HSE06": 14.9}, {"member": "cell 5, site 166, Zn 69 (3 O and 1 H)", "note": "Its form is of a sort that usually isn't the lowest at this charge.", "r²SCAN": 11.1, "LAK": 11.3, "HSE06": 11.7}, {"member": "cell 6, site 156, Zn 61 (4 O and 1 H)", "note": "Its form is of a sort that usually isn't the lowest at this charge.", "LAK": 18.9, "HSE06": 19.3}, {"member": "cell 6, site 164, Zn 56 (4 O and 1 H)", "note": "Its form is of a sort that usually isn't the lowest at this charge.", "r²SCAN": 19.5, "LAK": 20.0, "HSE06": 20.5}, {"member": "cell 7, site 136, Zn 54 (3 O and 1 H)", "note": "Its form is of a sort that usually isn't the lowest at this charge.", "r²SCAN": 14.6, "LAK": 14.7, "HSE06": 15.0}, {"note": "Its form is of a sort that usually isn't the lowest at this charge.", "r²SCAN": 24.6, "LAK": 25.2, "HSE06": 25.7}, {"member": "cell 7, site 152, Zn 66 (3 O and 1 H)", "note": "Its form is of a sort that usually isn't the lowest at this charge.", "r²SCAN": 38.1, "LAK": 38.6, "HSE06": 38.8}]}, {"quantity": "the size of ⁷¹Ga's C_Q at a metal with a share of the trapped electrons at charge −1 (with two electrons trapped on metals), in MHz", "methods_and_checks": ["Plane-wave PAW DFT in VASP 6.6.1, with the potentials In_d, Ga_d_GW, Zn, O and H, at 450 eV, in a periodic amorphous cell of about 72 metal atoms, made self-consistent at the one k-point (¼, ¼, ¼). Each run begins with a rough one in PBEsol, which in a charged cell gives a BRMIX warning, as it starts from neutral atoms. Every run is a single point at a structure that r²SCAN relaxed in our DFT code, in a cell that a learned potential had quenched. A defect's structure is a minimum from a search about one site. It needn't be the lowest there, nor its charge the stable one. The cell has one defect for about 100 O, and a uniform background cancels any charge. Its O are matched to the perfect film's by the least movement, which also names any vacant site, and a distance from the defect is from the nearest of that site and its H. r²SCAN and LAK are meta-GGAs, and HSE06 is a screened hybrid. A quadrupole coupling, as NMR sees it, is C_Q = eQV_zz/h, where V_zz is the largest principal value in size of the electric field gradient at the nucleus, with the atoms at rest and no spin. η is that tensor's asymmetry, from 0 to 1, and near 1 the sign of C_Q means little. Q is 2.85783 for ²H, −25.58 for ¹⁷O, 772 for ¹¹⁵In, 107 for ⁷¹Ga and 122 for ⁶⁷Zn, in mb (Pyykkö, Mol. Phys. 116, 1328, 2018), the last good to 8%. The cores are frozen, so their polarisation is left out. The atoms described are any H, any hydroxyl's O, the nearest metal to any H on metal and, where electrons are trapped, the nearby metal or pair of metals whose spheres gain most s electrons in r²SCAN. Beside an H, those must also match the metals that hold the electrons in our DFT code. If that leaves no O or no metal, the most changed one is added, which is that within 4 Å whose 1s level the defect moves most, up or down. In, Ga and Zn count as bonded to O within 2.65, 2.35 and 2.5 Å, and to H within 2.45, 2.2 and 2.25, and H to O within 1.3. Against PySCF's r²SCAN with all electrons in 11 small molecules, the gradients at In, Ga and Zn were on average 10 to 12% too small with the usual potentials, and 2 to 4% with semicore ones, which free the next s and p shells. With either they were about 4% too small at O, and 3% too large at H. In four cells of amorphous InGaZnO₄, semicore potentials raised In's by 10%, Ga's by 9% and Zn's by 4%. No value here is corrected for that. In five defects' cells with the usual potentials, a cutoff of 600 eV or four k-points moved an element's in r²SCAN by under 1% on average. No larger cell was tried, and no second code has repeated a film. Against seven measured couplings of Zn, Ga and O in crystalline oxides and hydroxides, r²SCAN's median miss was 20%, which misses our bar of 15%, LAK's 20% and HSE06's 18%. r²SCAN's were 20 to 26% too small at three Ga, 43% at the one Zn, and up to 17% too large at three O. With semicore potentials, which we tried afterwards, its median miss was 18%. We found none at In or H, or in a film."], "members": [{"note": "Its form is shallow in r²SCAN, and may ionise in a larger cell. Its form is of a sort that in HSE06 is almost never as stable as charge +1, except in Ga-rich films with no In.", "r²SCAN": 25.8, "LAK": 26.5, "HSE06": 27.0}, {"member": "cell 2, site 166, Ga 32 (2 O)", "note": "Its form leaves a lasting rearrangement of the film. Its form is of a sort that in HSE06 is almost never as stable as charge +1, except in Ga-rich films with no In.", "r²SCAN": 58.6, "LAK": 59.2, "HSE06": 60.4}, {"member": "cell 2, site 166, Ga 38 (3 O)", "note": "Its form leaves a lasting rearrangement of the film. Its form is of a sort that in HSE06 is almost never as stable as charge +1, except in Ga-rich films with no In.", "r²SCAN": 17.9, "HSE06": 18.6}, {"member": "cell 5, site 101, Ga 41 (2 O)", "note": "Its form leaves a lasting rearrangement of the film. Its form lies over another that a wider search found at its site. Its form is of a sort that in HSE06 is almost never as stable as charge +1, except in Ga-rich films with no In.", "r²SCAN": 44.3, "LAK": 44.8, "HSE06": 45.2}, {"member": "cell 6, site 156, Ga 28 (3 O)", "note": "Its form is of a sort that in HSE06 is almost never as stable as charge +1, except in Ga-rich films with no In.", "r²SCAN": 14.7, "LAK": 15.6, "HSE06": 15.5}, {"member": "cell 6, site 164, Ga 44 (3 O)", "note": "Its form leaves a lasting rearrangement of the film. Its form is of a sort that in HSE06 is almost never as stable as charge +1, except in Ga-rich films with no In.", "r²SCAN": 25.5, "LAK": 26.1, "HSE06": 26.3}, {"member": "cell 7, site 152, Ga 41 (3 O)", "note": "Its form is of a sort that in HSE06 is almost never as stable as charge +1, except in Ga-rich films with no In.", "r²SCAN": 22.4, "LAK": 23.8, "HSE06": 24.0}]}, {"quantity": "the size of ⁶⁷Zn's C_Q at a metal with a share of the trapped electrons at charge −1 (with two electrons trapped on metals), in MHz", "methods_and_checks": ["Plane-wave PAW DFT in VASP 6.6.1, with the potentials In_d, Ga_d_GW, Zn, O and H, at 450 eV, in a periodic amorphous cell of about 72 metal atoms, made self-consistent at the one k-point (¼, ¼, ¼). Each run begins with a rough one in PBEsol, which in a charged cell gives a BRMIX warning, as it starts from neutral atoms. Every run is a single point at a structure that r²SCAN relaxed in our DFT code, in a cell that a learned potential had quenched. A defect's structure is a minimum from a search about one site. It needn't be the lowest there, nor its charge the stable one. The cell has one defect for about 100 O, and a uniform background cancels any charge. Its O are matched to the perfect film's by the least movement, which also names any vacant site, and a distance from the defect is from the nearest of that site and its H. r²SCAN and LAK are meta-GGAs, and HSE06 is a screened hybrid. A quadrupole coupling, as NMR sees it, is C_Q = eQV_zz/h, where V_zz is the largest principal value in size of the electric field gradient at the nucleus, with the atoms at rest and no spin. η is that tensor's asymmetry, from 0 to 1, and near 1 the sign of C_Q means little. Q is 2.85783 for ²H, −25.58 for ¹⁷O, 772 for ¹¹⁵In, 107 for ⁷¹Ga and 122 for ⁶⁷Zn, in mb (Pyykkö, Mol. Phys. 116, 1328, 2018), the last good to 8%. The cores are frozen, so their polarisation is left out. The atoms described are any H, any hydroxyl's O, the nearest metal to any H on metal and, where electrons are trapped, the nearby metal or pair of metals whose spheres gain most s electrons in r²SCAN. Beside an H, those must also match the metals that hold the electrons in our DFT code. If that leaves no O or no metal, the most changed one is added, which is that within 4 Å whose 1s level the defect moves most, up or down. In, Ga and Zn count as bonded to O within 2.65, 2.35 and 2.5 Å, and to H within 2.45, 2.2 and 2.25, and H to O within 1.3. Against PySCF's r²SCAN with all electrons in 11 small molecules, the gradients at In, Ga and Zn were on average 10 to 12% too small with the usual potentials, and 2 to 4% with semicore ones, which free the next s and p shells. With either they were about 4% too small at O, and 3% too large at H. In four cells of amorphous InGaZnO₄, semicore potentials raised In's by 10%, Ga's by 9% and Zn's by 4%. No value here is corrected for that. In five defects' cells with the usual potentials, a cutoff of 600 eV or four k-points moved an element's in r²SCAN by under 1% on average. No larger cell was tried, and no second code has repeated a film. Against seven measured couplings of Zn, Ga and O in crystalline oxides and hydroxides, r²SCAN's median miss was 20%, which misses our bar of 15%, LAK's 20% and HSE06's 18%. r²SCAN's were 20 to 26% too small at three Ga, 43% at the one Zn, and up to 17% too large at three O. With semicore potentials, which we tried afterwards, its median miss was 18%. We found none at In or H, or in a film."], "members": [{"note": "Its form is shallow in r²SCAN, and may ionise in a larger cell. Its form is of a sort that in HSE06 is almost never as stable as charge +1, except in Ga-rich films with no In.", "r²SCAN": 20.1, "LAK": 20.8, "HSE06": 21.2}, {"member": "cell 2, site 81, Zn 60 (3 O)", "note": "Its form is shallow in r²SCAN, and may ionise in a larger cell. Its form is of a sort that in HSE06 is almost never as stable as charge +1, except in Ga-rich films with no In.", "r²SCAN": 27.2, "LAK": 28.0, "HSE06": 28.9}, {"member": "cell 3, site 129, Zn 57 (3 O)", "note": "Its form is shallow in r²SCAN, and may ionise in a larger cell. Its form leaves a lasting rearrangement of the film. Its form is of a sort that in HSE06 is almost never as stable as charge +1, except in Ga-rich films with no In.", "r²SCAN": 21.4, "LAK": 22.0, "HSE06": 21.9}, {"member": "cell 3, site 129, Zn 63 (3 O)", "note": "Its form is shallow in r²SCAN, and may ionise in a larger cell. Its form leaves a lasting rearrangement of the film. Its form is of a sort that in HSE06 is almost never as stable as charge +1, except in Ga-rich films with no In.", "r²SCAN": 30.6, "LAK": 31.2, "HSE06": 31.6}, {"member": "cell 3, site 93, Zn 62 (3 O)", "note": "Its form is shallow in r²SCAN, and may ionise in a larger cell. Its form leaves a lasting rearrangement of the film. Its form is of a sort that in HSE06 is almost never as stable as charge +1, except in Ga-rich films with no In.", "r²SCAN": 19.4, "LAK": 20.1, "HSE06": 20.5}, {"member": "cell 4, site 114, Zn 66 (3 O)", "note": "Its form leaves a lasting rearrangement of the film. Its form is of a sort that in HSE06 is almost never as stable as charge +1, except in Ga-rich films with no In.", "r²SCAN": 30.7, "LAK": 31.8, "HSE06": 32.4}, {"member": "cell 7, site 120, Zn 60 (3 O)", "note": "Its form is shallow in r²SCAN, and may ionise in a larger cell. Its form is of a sort that in HSE06 is almost never as stable as charge +1, except in Ga-rich films with no In.", "r²SCAN": 19.3, "LAK": 18.8}, {"member": "cell 7, site 152, Zn 56 (3 O)", "note": "Its form is of a sort that in HSE06 is almost never as stable as charge +1, except in Ga-rich films with no In.", "r²SCAN": 26.7, "LAK": 27.7, "HSE06": 28.8}]}]}